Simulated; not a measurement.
{"material": "Hg in W at 750 K", "family": "solutes at the grain boundaries of liners, plugs and other chip metals", "design": {"metal": "W", "solute": "Hg", "kelvin": 750}, "subject": "A solute's segregation to high-angle grain boundaries of a metal", "method": "The DFT code: r²SCAN with PAW at 420 eV and Gaussian smearing of 0.2 eV, extrapolated to none, with spin where the host is Co, and a starting spin on solutes that may keep one. One solute lies in a crystal of 96 to 128 atoms, or at one of three high-angle boundaries in a periodic bicrystal of 80 to 112. The learned potential PET-OMat (or PET-MAD, for Ti, and for O and F in Co, Mo and W) picks up to four sites at each, and DFT relaxes them. The boundaries' widths, the harmonic vibrations and the thermal expansion come from such a potential. White and Coghlan's isotherm combines the sites. Each energy is corrected, from DFT's stress, for the strain that the cell would release if the grain could swell or the boundary widen. The boundary's stiffness is the potential's.", "check_against_measurements": {"summary": "No usable free energy of one solute was found measured in any of these metals, so the checks are on others. On fourteen pairs in Cu, Ni, Al, Pt and Nb, the change between two solutes was 0.28 eV off, against 0.46 for predicting no change, and on ten in Fe it was 0.55 against 0.35, mostly since P and S were 1.1 and 0.7 eV too strong, with nearly every large change in the right direction. The measured values were about 0.6 of ours, so the error grows with the strength. Four pairs in hcp metals were checked, which is too few for a verdict. Ca and Y in Mg (−0.37 and −0.25 eV) were near the −0.32 and −0.27 that we derived from single boundaries' profiles (Mouhib 2024, whose own value from the peak is about −0.16, and Robson 2016). Co and Cr in Zr were too strong by 1.2 and 0.5 eV, against tracer diffusion's −0.07 and 0 (Corvalán Moya 2007), and the cause is unchecked. In an as-grown Ru film, which needn't be at equilibrium, one impurity that segregates in our calculation wasn't enriched at the boundaries (Wang and co-workers). Nothing checks the deepest site or the added volume, and the clean boundaries' energies, which the reports print, failed a check against hot metals, by threefold in W and Mo.", "properties": {"free energy of segregation to the boundaries": {"bar": "unchecked", "least_change_taken_as_resolved": "0.7 eV"}}, "failed": {"a clean boundary's energy": "an error in a change of 0.60 in the logarithm, against a bar of 0.30 and 0.50 for predicting no change"}}, "limits": "Three ordered boundaries stand for a polycrystal's. The sites fill independently, so solutes neither attract nor repel one another, beyond their own images 5 to 10 Å away. Whether the solute would dissolve or precipitate isn't tested. A site is set aside if the boundary rebuilds around it and stays so without the solute. In the small cell one grain can slide about 1 Å towards a solute. Such sites are kept, and their number is rough. A solute with no preference comes out near −0.05 eV, since the sites that are counted can make several monolayers. The boundaries in Ti, hcp Co and Au include twins or other boundaries of low energy, since some that are more general rebuild in the potential. r²SCAN in the DFT code gives hcp Co a fault of −75 mJ/m², against a measured 27 (Korner 1983), and magnetises Pd, which is held nonmagnetic here. The causes are unchecked. A solute with spin starts from one state in each cell, and no lower one is sought. In test cells of non-magnetic metals, of which only Cu's had a grain boundary, other starts lowered none by more than 0.13 eV, except Co in Au (0.7 eV). At the twist boundaries of Ti and hcp Co, the k-mesh lacks some of the cell's symmetry along its long axis, which the DFT code may warn of. The effect wasn't measured.", "values": [{"property": "volume that one dissolved atom adds", "value": 3.36, "unit": "Å³"}, {"property": "free energy of segregation to the boundaries", "value": -1.727, "unit": "eV"}, {"property": "segregation energy at the deepest site that was calculated", "value": -2.118, "unit": "eV"}], "free_energy_of_segregation_eV_by_kelvin": {"400": -1.807, "500": -1.789, "600": -1.766, "700": -1.74, "800": -1.713, "900": -1.685}, "report": "W is bcc here, with a = 3.169 Å and a bulk modulus of 320 GPa.\nIn the grain, Hg (in place of one W, 14 neighbours at 2.81–3.15 Å and the next at 4.49) changes the volume by +3.36 Å³, or +21% of one W atom's. The learned potential PET-OMat relaxed that cell, and r²SCAN relaxed it further.\nThe energy to move one Hg from the grain to each site, without vibrations, so that a negative one attracts it. The learned potential PET-OMat picked and first relaxed these sites, and r²SCAN in the DFT code relaxed them further wherever its forces asked for that. A site's number names a place in that clean boundary, and is the same for every solute in this metal. Its count can take in other sites that are nearly alike.\n  Σ3(111) tilt, clean 2.58 J/m² at 0 K:\n    -1.79 eV, counted as 5.7 sites/nm² (in place of one W, 0.0 Å from site 3, 14 neighbours at 2.92–3.26 Å and the next at 4.48)\n    -1.29 eV, counted as 11.5 sites/nm² (in place of one W, 0.4 Å from site 2, 3 neighbours at 2.71 Å and the next at 2.92)\n    -0.88 eV, counted as 11.5 sites/nm² (in place of one W, 0.1 Å from site 1, with like sites only 2.49 Å apart, 11 neighbours at 2.55–3.02 Å and the next at 4.18)\n  Σ5(310) tilt, clean 2.38 J/m² at 0 K:\n    -1.14 eV, counted as 6.3 sites/nm² (in place of one W, 0.2 Å from site 2, 14 neighbours at 2.71–3.44 Å and the next at 4.11)\n    -1.05 eV, counted as 12.6 sites/nm² (in place of one W, 0.1 Å from site 1, with like sites only 2.57 Å apart, 13 neighbours at 2.62–3.53 Å and the next at 4.04)\n    -0.76 eV, counted as 12.6 sites/nm² (in place of one W, 0.1 Å from site 3, 13 neighbours at 2.73–3.25 Å and the next at 4.04)\n  Σ5(210) tilt, clean 2.93 J/m² at 0 K:\n    -2.12 eV, counted as 4.5 sites/nm² (in place of one W, 0.1 Å from site 4, 12 neighbours at 2.63–3.34 Å and the next at 3.98)\n    -2.11 eV, counted as 4.5 sites/nm² (in place of one W, 0.1 Å from site 1, 12 neighbours at 2.62–3.32 Å and the next at 3.98)\n    -1.93 eV, counted as 4.5 sites/nm² (in place of one W, 0.4 Å from site 10, with like sites only 2.83 Å apart, 14 neighbours at 2.78–3.52 Å and the next at 4.19)\n    Sites set aside, since the metal stayed rebuilt in the potential once the solute was gone: 3.\nTo the three boundaries together, at 750 K and a quarter of a monolayer, the free energy of segregation is -1.73 eV. It would be -1.88 without the vibrations and thermal expansion, which are the learned potential's, on the structures that it relaxed.", "cells": [{"cell": "clean grain", "k_mesh": [6, 6, 6], "energy_eV": -1330853.9643856292, "stress_GPa": [[0.0317, 0.0, -0.0], [0.0, 0.0317, 0.0], [-0.0, 0.0, 0.0317]], "total_site_moment_bohr_magnetons": 0.0, "start_made_by": "the ideal lattice", "start_angstrom": {"symbols": ["W", "W", "W", "W", "W", "W", "W", "W", "W", "W", "W", "W", "W", "W", "W", "W", "W", "W", "W", "W", "W", "W", "W", "W", "W", "W", "W", "W", "W", "W", "W", "W", "W", "W", "W", "W", "W", "W", "W", "W", "W", "W", "W", "W", "W", "W", "W", "W", "W", "W", "W", "W", "W", "W", "W", "W", "W", "W", "W", "W", "W", "W", "W", "W", "W", "W", "W", "W", "W", "W", "W", "W", "W", "W", "W", "W", "W", "W", "W", "W", "W", "W", "W", "W", "W", "W", "W", "W", "W", "W", "W", "W", "W", "W", "W", "W", "W", "W", "W", "W", "W", "W", "W", "W", "W", "W", "W", "W", "W", "W", "W", "W", "W", "W", "W", "W", "W", "W", "W", "W", "W", "W", "W", "W", "W", "W", "W", "W"], "cell": [[12.6752, 0.0, 0.0], [0.0, 12.6752, 0.0], [0.0, 0.0, 12.6752]], "positions": [[0.0, 0.0, 0.0], [1.5844, 1.5844, 1.5844], [0.0, 0.0, 3.1688], [1.5844, 1.5844, 4.7532], [0.0, 0.0, 6.3376], [1.5844, 1.5844, 7.922], [0.0, 0.0, 9.5064], [1.5844, 1.5844, 11.0908], [0.0, 3.1688, 0.0], [1.5844, 4.7532, 1.5844], [0.0, 3.1688, 3.1688], [1.5844, 4.7532, 4.7532], [0.0, 3.1688, 6.3376], [1.5844, 4.7532, 7.922], [0.0, 3.1688, 9.5064], [1.5844, 4.7532, 11.0908], [0.0, 6.3376, 0.0], [1.5844, 7.922, 1.5844], [0.0, 6.3376, 3.1688], [1.5844, 7.922, 4.7532], [0.0, 6.3376, 6.3376], [1.5844, 7.922, 7.922], [0.0, 6.3376, 9.5064], [1.5844, 7.922, 11.0908], [0.0, 9.5064, 0.0], [1.5844, 11.0908, 1.5844], [0.0, 9.5064, 3.1688], [1.5844, 11.0908, 4.7532], [0.0, 9.5064, 6.3376], [1.5844, 11.0908, 7.922], [0.0, 9.5064, 9.5064], [1.5844, 11.0908, 11.0908], [3.1688, 0.0, 0.0], [4.7532, 1.5844, 1.5844], [3.1688, 0.0, 3.1688], [4.7532, 1.5844, 4.7532], [3.1688, 0.0, 6.3376], [4.7532, 1.5844, 7.922], [3.1688, 0.0, 9.5064], [4.7532, 1.5844, 11.0908], [3.1688, 3.1688, 0.0], [4.7532, 4.7532, 1.5844], [3.1688, 3.1688, 3.1688], [4.7532, 4.7532, 4.7532], [3.1688, 3.1688, 6.3376], [4.7532, 4.7532, 7.922], [3.1688, 3.1688, 9.5064], [4.7532, 4.7532, 11.0908], [3.1688, 6.3376, 0.0], [4.7532, 7.922, 1.5844], [3.1688, 6.3376, 3.1688], [4.7532, 7.922, 4.7532], [3.1688, 6.3376, 6.3376], [4.7532, 7.922, 7.922], [3.1688, 6.3376, 9.5064], [4.7532, 7.922, 11.0908], [3.1688, 9.5064, 0.0], [4.7532, 11.0908, 1.5844], [3.1688, 9.5064, 3.1688], [4.7532, 11.0908, 4.7532], [3.1688, 9.5064, 6.3376], [4.7532, 11.0908, 7.922], [3.1688, 9.5064, 9.5064], [4.7532, 11.0908, 11.0908], [6.3376, 0.0, 0.0], [7.922, 1.5844, 1.5844], [6.3376, 0.0, 3.1688], [7.922, 1.5844, 4.7532], [6.3376, 0.0, 6.3376], [7.922, 1.5844, 7.922], [6.3376, 0.0, 9.5064], [7.922, 1.5844, 11.0908], [6.3376, 3.1688, 0.0], [7.922, 4.7532, 1.5844], [6.3376, 3.1688, 3.1688], [7.922, 4.7532, 4.7532], [6.3376, 3.1688, 6.3376], [7.922, 4.7532, 7.922], [6.3376, 3.1688, 9.5064], [7.922, 4.7532, 11.0908], [6.3376, 6.3376, 0.0], [7.922, 7.922, 1.5844], [6.3376, 6.3376, 3.1688], [7.922, 7.922, 4.7532], [6.3376, 6.3376, 6.3376], [7.922, 7.922, 7.922], [6.3376, 6.3376, 9.5064], [7.922, 7.922, 11.0908], [6.3376, 9.5064, 0.0], [7.922, 11.0908, 1.5844], [6.3376, 9.5064, 3.1688], [7.922, 11.0908, 4.7532], [6.3376, 9.5064, 6.3376], [7.922, 11.0908, 7.922], [6.3376, 9.5064, 9.5064], [7.922, 11.0908, 11.0908], [9.5064, 0.0, 0.0], [11.0908, 1.5844, 1.5844], [9.5064, 0.0, 3.1688], [11.0908, 1.5844, 4.7532], [9.5064, 0.0, 6.3376], [11.0908, 1.5844, 7.922], [9.5064, 0.0, 9.5064], [11.0908, 1.5844, 11.0908], [9.5064, 3.1688, 0.0], [11.0908, 4.7532, 1.5844], [9.5064, 3.1688, 3.1688], [11.0908, 4.7532, 4.7532], [9.5064, 3.1688, 6.3376], [11.0908, 4.7532, 7.922], [9.5064, 3.1688, 9.5064], [11.0908, 4.7532, 11.0908], [9.5064, 6.3376, 0.0], [11.0908, 7.922, 1.5844], [9.5064, 6.3376, 3.1688], [11.0908, 7.922, 4.7532], [9.5064, 6.3376, 6.3376], [11.0908, 7.922, 7.922], [9.5064, 6.3376, 9.5064], [11.0908, 7.922, 11.0908], [9.5064, 9.5064, 0.0], [11.0908, 11.0908, 1.5844], [9.5064, 9.5064, 3.1688], [11.0908, 11.0908, 4.7532], [9.5064, 9.5064, 6.3376], [11.0908, 11.0908, 7.922], [9.5064, 9.5064, 9.5064], [11.0908, 11.0908, 11.0908]]}, "relaxed_by_dft_angstrom": {"symbols": ["W", "W", "W", "W", "W", "W", "W", "W", "W", "W", "W", "W", "W", "W", "W", "W", "W", "W", "W", "W", "W", "W", "W", "W", "W", "W", "W", "W", "W", "W", "W", "W", "W", "W", "W", "W", "W", "W", "W", "W", "W", "W", "W", "W", "W", "W", "W", "W", "W", "W", "W", "W", "W", "W", "W", "W", "W", "W", "W", "W", "W", "W", "W", "W", "W", "W", "W", "W", "W", "W", "W", "W", "W", "W", "W", "W", "W", "W", "W", "W", "W", "W", "W", "W", "W", "W", "W", "W", "W", "W", "W", "W", "W", "W", "W", "W", "W", "W", "W", "W", "W", "W", "W", "W", "W", "W", "W", "W", "W", "W", "W", "W", "W", "W", "W", "W", "W", "W", "W", "W", "W", "W", "W", "W", "W", "W", "W", "W"], "cell": [[12.6752, 0.0, 0.0], [0.0, 12.6752, 0.0], [0.0, 0.0, 12.6752]], "positions": [[-0.0, -0.0, -0.0], [1.5844, 1.5844, 1.5844], [-0.0, -0.0, 3.1688], [1.5844, 1.5844, 4.7532], [-0.0, -0.0, 6.3376], [1.5844, 1.5844, 7.922], [-0.0, -0.0, 9.5064], [1.5844, 1.5844, 11.0908], [-0.0, 3.1688, -0.0], [1.5844, 4.7532, 1.5844], [-0.0, 3.1688, 3.1688], [1.5844, 4.7532, 4.7532], [-0.0, 3.1688, 6.3376], [1.5844, 4.7532, 7.922], [-0.0, 3.1688, 9.5064], [1.5844, 4.7532, 11.0908], [-0.0, 6.3376, -0.0], [1.5844, 7.922, 1.5844], [-0.0, 6.3376, 3.1688], [1.5844, 7.922, 4.7532], [-0.0, 6.3376, 6.3376], [1.5844, 7.922, 7.922], [-0.0, 6.3376, 9.5064], [1.5844, 7.922, 11.0908], [-0.0, 9.5064, -0.0], [1.5844, 11.0908, 1.5844], [-0.0, 9.5064, 3.1688], [1.5844, 11.0908, 4.7532], [-0.0, 9.5064, 6.3376], [1.5844, 11.0908, 7.922], [-0.0, 9.5064, 9.5064], [1.5844, 11.0908, 11.0908], [3.1688, -0.0, -0.0], [4.7532, 1.5844, 1.5844], [3.1688, -0.0, 3.1688], [4.7532, 1.5844, 4.7532], [3.1688, -0.0, 6.3376], [4.7532, 1.5844, 7.922], [3.1688, -0.0, 9.5064], [4.7532, 1.5844, 11.0908], [3.1688, 3.1688, -0.0], [4.7532, 4.7532, 1.5844], [3.1688, 3.1688, 3.1688], [4.7532, 4.7532, 4.7532], [3.1688, 3.1688, 6.3376], [4.7532, 4.7532, 7.922], [3.1688, 3.1688, 9.5064], [4.7532, 4.7532, 11.0908], [3.1688, 6.3376, -0.0], [4.7532, 7.922, 1.5844], [3.1688, 6.3376, 3.1688], [4.7532, 7.922, 4.7532], [3.1688, 6.3376, 6.3376], [4.7532, 7.922, 7.922], [3.1688, 6.3376, 9.5064], [4.7532, 7.922, 11.0908], [3.1688, 9.5064, -0.0], [4.7532, 11.0908, 1.5844], [3.1688, 9.5064, 3.1688], [4.7532, 11.0908, 4.7532], [3.1688, 9.5064, 6.3376], [4.7532, 11.0908, 7.922], [3.1688, 9.5064, 9.5064], [4.7532, 11.0908, 11.0908], [6.3376, -0.0, -0.0], [7.922, 1.5844, 1.5844], [6.3376, -0.0, 3.1688], [7.922, 1.5844, 4.7532], [6.3376, -0.0, 6.3376], [7.922, 1.5844, 7.922], [6.3376, -0.0, 9.5064], [7.922, 1.5844, 11.0908], [6.3376, 3.1688, -0.0], [7.922, 4.7532, 1.5844], [6.3376, 3.1688, 3.1688], [7.922, 4.7532, 4.7532], [6.3376, 3.1688, 6.3376], [7.922, 4.7532, 7.922], [6.3376, 3.1688, 9.5064], [7.922, 4.7532, 11.0908], [6.3376, 6.3376, -0.0], [7.922, 7.922, 1.5844], [6.3376, 6.3376, 3.1688], [7.922, 7.922, 4.7532], [6.3376, 6.3376, 6.3376], [7.922, 7.922, 7.922], [6.3376, 6.3376, 9.5064], [7.922, 7.922, 11.0908], [6.3376, 9.5064, -0.0], [7.922, 11.0908, 1.5844], [6.3376, 9.5064, 3.1688], [7.922, 11.0908, 4.7532], [6.3376, 9.5064, 6.3376], [7.922, 11.0908, 7.922], [6.3376, 9.5064, 9.5064], [7.922, 11.0908, 11.0908], [9.5064, -0.0, -0.0], [11.0908, 1.5844, 1.5844], [9.5064, -0.0, 3.1688], [11.0908, 1.5844, 4.7532], [9.5064, -0.0, 6.3376], [11.0908, 1.5844, 7.922], [9.5064, -0.0, 9.5064], [11.0908, 1.5844, 11.0908], [9.5064, 3.1688, -0.0], [11.0908, 4.7532, 1.5844], [9.5064, 3.1688, 3.1688], [11.0908, 4.7532, 4.7532], [9.5064, 3.1688, 6.3376], [11.0908, 4.7532, 7.922], [9.5064, 3.1688, 9.5064], [11.0908, 4.7532, 11.0908], [9.5064, 6.3376, -0.0], [11.0908, 7.922, 1.5844], [9.5064, 6.3376, 3.1688], [11.0908, 7.922, 4.7532], [9.5064, 6.3376, 6.3376], [11.0908, 7.922, 7.922], [9.5064, 6.3376, 9.5064], [11.0908, 7.922, 11.0908], [9.5064, 9.5064, -0.0], [11.0908, 11.0908, 1.5844], [9.5064, 9.5064, 3.1688], [11.0908, 11.0908, 4.7532], [9.5064, 9.5064, 6.3376], [11.0908, 11.0908, 7.922], [9.5064, 9.5064, 9.5064], [11.0908, 11.0908, 11.0908]]}}, {"cell": "grain with one Hg", "site": "in place of one W, 14 neighbours at 2.81–3.15 Å and the next at 4.49", "energy_from_the_grain_eV": 0.0, "k_mesh": [6, 6, 6], "energy_eV": -1334281.5463931686, "stress_GPa": [[-0.4959, -0.0, -0.0], [-0.0, -0.4959, -0.0], [-0.0, -0.0, -0.4959]], "total_site_moment_bohr_magnetons": 0.0, "start_made_by": "relaxation in the learned potential PET-OMat", "start_angstrom": {"symbols": ["Hg", "W", "W", "W", "W", "W", "W", "W", "W", "W", "W", "W", "W", "W", "W", "W", "W", "W", "W", "W", "W", "W", "W", "W", "W", "W", "W", "W", "W", "W", "W", "W", "W", "W", "W", "W", "W", "W", "W", "W", "W", "W", "W", "W", "W", "W", "W", "W", "W", "W", "W", "W", "W", "W", "W", "W", "W", "W", "W", "W", "W", "W", "W", "W", "W", "W", "W", "W", "W", "W", "W", "W", "W", "W", "W", "W", "W", "W", "W", "W", "W", "W", "W", "W", "W", "W", "W", "W", "W", "W", "W", "W", "W", "W", "W", "W", "W", "W", "W", "W", "W", "W", "W", "W", "W", "W", "W", "W", "W", "W", "W", "W", "W", "W", "W", "W", "W", "W", "W", "W", "W", "W", "W", "W", "W", "W", "W", "W"], "cell": [[12.6752, 0.0, 0.0], [0.0, 12.6752, 0.0], [0.0, 0.0, 12.6752]], "positions": [[0.000457, 0.001355, 0.004553], [1.619682, 1.62058, 1.623777], [0.000457, 0.001355, 3.163505], [1.585359, 1.586257, 4.764594], [0.000457, 0.001355, 6.342153], [1.585359, 1.586257, 7.919711], [0.000457, 0.001355, 9.5208], [1.619682, 1.62058, 11.060528], [0.000457, 3.160308, 0.004553], [1.585359, 4.761397, 1.589455], [0.000457, 3.173847, 3.177044], [1.584719, 4.754781, 4.757978], [0.000457, 3.16917, 6.342153], [1.584719, 4.754781, 7.926328], [0.000457, 3.173847, 9.507261], [1.585359, 4.761397, 11.094851], [0.000457, 6.338955, 0.004553], [1.585359, 7.916514, 1.589455], [0.000457, 6.338955, 3.172368], [1.584719, 7.92313, 4.757978], [0.000457, 6.338955, 6.342153], [1.584719, 7.92313, 7.926328], [0.000457, 6.338955, 9.511938], [1.585359, 7.916514, 11.094851], [0.000457, 9.517603, 0.004553], [1.619682, 11.057331, 1.623777], [0.000457, 9.504064, 3.177044], [1.585359, 11.091653, 4.764594], [0.000457, 9.50874, 6.342153], [1.585359, 11.091653, 7.919711], [0.000457, 9.504064, 9.507261], [1.619682, 11.057331, 11.060528], [3.15941, 0.001355, 0.004553], [4.760499, 1.586257, 1.589455], [3.172949, 0.001355, 3.177044], [4.753882, 1.585617, 4.757978], [3.168272, 0.001355, 6.342153], [4.753882, 1.585617, 7.926328], [3.172949, 0.001355, 9.507261], [4.760499, 1.586257, 11.094851], [3.172949, 3.173847, 0.004553], [4.753882, 4.754781, 1.588815], [3.17476, 3.175658, 3.178855], [4.754943, 4.755841, 4.759038], [3.169776, 3.170674, 6.342153], [4.754943, 4.755841, 7.925267], [3.17476, 3.175658, 9.50545], [4.753882, 4.754781, 11.095491], [3.168272, 6.338955, 0.004553], [4.753882, 7.92313, 1.588815], [3.169776, 6.338955, 3.173872], [4.754943, 7.92207, 4.759038], [3.170909, 6.338955, 6.342153], [4.754943, 7.92207, 7.925267], [3.169776, 6.338955, 9.510434], [4.753882, 7.92313, 11.095491], [3.172949, 9.504064, 0.004553], [4.760499, 11.091653, 1.589455], [3.17476, 9.502253, 3.178855], [4.753882, 11.092293, 4.757978], [3.169776, 9.507237, 6.342153], [4.753882, 11.092293, 7.926328], [3.17476, 9.502253, 9.50545], [4.760499, 11.091653, 11.094851], [6.338057, 0.001355, 0.004553], [7.915615, 1.586257, 1.589455], [6.338057, 0.001355, 3.172368], [7.922232, 1.585617, 4.757978], [6.338057, 0.001355, 6.342153], [7.922232, 1.585617, 7.926328], [6.338057, 0.001355, 9.511938], [7.915615, 1.586257, 11.094851], [6.338057, 3.16917, 0.004553], [7.922232, 4.754781, 1.588815], [6.338057, 3.170674, 3.173872], [7.921172, 4.755841, 4.759038], [6.338057, 3.171807, 6.342153], [7.921172, 4.755841, 7.925267], [6.338057, 3.170674, 9.510434], [7.922232, 4.754781, 11.095491], [6.338057, 6.338955, 0.004553], [7.922232, 7.92313, 1.588815], [6.338057, 6.338955, 3.175005], [7.921172, 7.92207, 4.759038], [6.338057, 6.338955, 6.342153], [7.921172, 7.92207, 7.925267], [6.338057, 6.338955, 9.509301], [7.922232, 7.92313, 11.095491], [6.338057, 9.50874, 0.004553], [7.915615, 11.091653, 1.589455], [6.338057, 9.507237, 3.173872], [7.922232, 11.092293, 4.757978], [6.338057, 9.506103, 6.342153], [7.922232, 11.092293, 7.926328], [6.338057, 9.507237, 9.510434], [7.915615, 11.091653, 11.094851], [9.516705, 0.001355, 0.004553], [11.056433, 1.62058, 1.623777], [9.503166, 0.001355, 3.177044], [11.090755, 1.586257, 4.764594], [9.507842, 0.001355, 6.342153], [11.090755, 1.586257, 7.919711], [9.503166, 0.001355, 9.507261], [11.056433, 1.62058, 11.060528], [9.503166, 3.173847, 0.004553], [11.090755, 4.761397, 1.589455], [9.501355, 3.175658, 3.178855], [11.091395, 4.754781, 4.757978], [9.506338, 3.170674, 6.342153], [11.091395, 4.754781, 7.926328], [9.501355, 3.175658, 9.50545], [11.090755, 4.761397, 11.094851], [9.507842, 6.338955, 0.004553], [11.090755, 7.916514, 1.589455], [9.506338, 6.338955, 3.173872], [11.091395, 7.92313, 4.757978], [9.505205, 6.338955, 6.342153], [11.091395, 7.92313, 7.926328], [9.506338, 6.338955, 9.510434], [11.090755, 7.916514, 11.094851], [9.503166, 9.504064, 0.004553], [11.056433, 11.057331, 1.623777], [9.501355, 9.502253, 3.178855], [11.090755, 11.091653, 4.764594], [9.506338, 9.507237, 6.342153], [11.090755, 11.091653, 7.919711], [9.501355, 9.502253, 9.50545], [11.056433, 11.057331, 11.060528]]}, "relaxed_by_dft_angstrom": {"symbols": ["Hg", "W", "W", "W", "W", "W", "W", "W", "W", "W", "W", "W", "W", "W", "W", "W", "W", "W", "W", "W", "W", "W", "W", "W", "W", "W", "W", "W", "W", "W", "W", "W", "W", "W", "W", "W", "W", "W", "W", "W", "W", "W", "W", "W", "W", "W", "W", "W", "W", "W", "W", "W", "W", "W", "W", "W", "W", "W", "W", "W", "W", "W", "W", "W", "W", "W", "W", "W", "W", "W", "W", "W", "W", "W", "W", "W", "W", "W", "W", "W", "W", "W", "W", "W", "W", "W", "W", "W", "W", "W", "W", "W", "W", "W", "W", "W", "W", "W", "W", "W", "W", "W", "W", "W", "W", "W", "W", "W", "W", "W", "W", "W", "W", "W", "W", "W", "W", "W", "W", "W", "W", "W", "W", "W", "W", "W", "W", "W"], "cell": [[12.6752, 0.0, 0.0], [0.0, 12.6752, 0.0], [0.0, 0.0, 12.6752]], "positions": [[0.000457, 0.001355, 0.004553], [1.622721, 1.623619, 1.626817], [0.000457, 0.001355, 3.151738], [1.585618, 1.586516, 4.765416], [0.000457, 0.001355, 6.342153], [1.585618, 1.586516, 7.91889], [0.000457, 0.001355, 9.532567], [1.622721, 1.623619, 11.057489], [0.000457, 3.148541, 0.004553], [1.585618, 4.762218, 1.589714], [0.000457, 3.177695, 3.180892], [1.584715, 4.755404, 4.758601], [0.000457, 3.170243, 6.342153], [1.584715, 4.755404, 7.925704], [0.000457, 3.177695, 9.503413], [1.585618, 4.762218, 11.094592], [0.000457, 6.338955, 0.004553], [1.585618, 7.915692, 1.589714], [0.000457, 6.338955, 3.173441], [1.584715, 7.922507, 4.758601], [0.000457, 6.338955, 6.342153], [1.584715, 7.922507, 7.925704], [0.000457, 6.338955, 9.510865], [1.585618, 7.915692, 11.094592], [0.000457, 9.52937, 0.004553], [1.622721, 11.054292, 1.626817], [0.000457, 9.500216, 3.180892], [1.585618, 11.091394, 4.765416], [0.000457, 9.507667, 6.342153], [1.585618, 11.091394, 7.91889], [0.000457, 9.500216, 9.503413], [1.622721, 11.054292, 11.057489], [3.147643, 0.001355, 0.004553], [4.76132, 1.586516, 1.589714], [3.176796, 0.001355, 3.180892], [4.754505, 1.585613, 4.758601], [3.169345, 0.001355, 6.342153], [4.754505, 1.585613, 7.925704], [3.176796, 0.001355, 9.503413], [4.76132, 1.586516, 11.094592], [3.176796, 3.177695, 0.004553], [4.754505, 4.755404, 1.588811], [3.175231, 3.176129, 3.179327], [4.754714, 4.755612, 4.75881], [3.170027, 3.170925, 6.342153], [4.754714, 4.755612, 7.925496], [3.175231, 3.176129, 9.504979], [4.754505, 4.755404, 11.095495], [3.169345, 6.338955, 0.004553], [4.754505, 7.922507, 1.588811], [3.170027, 6.338955, 3.174123], [4.754714, 7.922299, 4.75881], [3.172166, 6.338955, 6.342153], [4.754714, 7.922299, 7.925496], [3.170027, 6.338955, 9.510183], [4.754505, 7.922507, 11.095495], [3.176796, 9.500216, 0.004553], [4.76132, 11.091394, 1.589714], [3.175231, 9.501781, 3.179327], [4.754505, 11.092297, 4.758601], [3.170027, 9.506985, 6.342153], [4.754505, 11.092297, 7.925704], [3.175231, 9.501781, 9.504979], [4.76132, 11.091394, 11.094592], [6.338057, 0.001355, 0.004553], [7.914794, 1.586516, 1.589714], [6.338057, 0.001355, 3.173441], [7.921609, 1.585613, 4.758601], [6.338057, 0.001355, 6.342153], [7.921609, 1.585613, 7.925704], [6.338057, 0.001355, 9.510865], [7.914794, 1.586516, 11.094592], [6.338057, 3.170243, 0.004553], [7.921609, 4.755404, 1.588811], [6.338057, 3.170925, 3.174123], [7.9214, 4.755612, 4.75881], [6.338057, 3.173064, 6.342153], [7.9214, 4.755612, 7.925496], [6.338057, 3.170925, 9.510183], [7.921609, 4.755404, 11.095495], [6.338057, 6.338955, 0.004553], [7.921609, 7.922507, 1.588811], [6.338057, 6.338955, 3.176261], [7.9214, 7.922299, 4.75881], [6.338057, 6.338955, 6.342153], [7.9214, 7.922299, 7.925496], [6.338057, 6.338955, 9.508044], [7.921609, 7.922507, 11.095495], [6.338057, 9.507667, 0.004553], [7.914794, 11.091394, 1.589714], [6.338057, 9.506985, 3.174123], [7.921609, 11.092297, 4.758601], [6.338057, 9.504847, 6.342153], [7.921609, 11.092297, 7.925704], [6.338057, 9.506985, 9.510183], [7.914794, 11.091394, 11.094592], [9.528472, 0.001355, 0.004553], [11.053393, 1.623619, 1.626817], [9.499318, 0.001355, 3.180892], [11.090496, 1.586516, 4.765416], [9.506769, 0.001355, 6.342153], [11.090496, 1.586516, 7.91889], [9.499318, 0.001355, 9.503413], [11.053393, 1.623619, 11.057489], [9.499318, 3.177695, 0.004553], [11.090496, 4.762218, 1.589714], [9.500883, 3.176129, 3.179327], [11.091399, 4.755404, 4.758601], [9.506087, 3.170925, 6.342153], [11.091399, 4.755404, 7.925704], [9.500883, 3.176129, 9.504979], [11.090496, 4.762218, 11.094592], [9.506769, 6.338955, 0.004553], [11.090496, 7.915692, 1.589714], [9.506087, 6.338955, 3.174123], [11.091399, 7.922507, 4.758601], [9.503949, 6.338955, 6.342153], [11.091399, 7.922507, 7.925704], [9.506087, 6.338955, 9.510183], [11.090496, 7.915692, 11.094592], [9.499318, 9.500216, 0.004553], [11.053393, 11.054292, 1.626817], [9.500883, 9.501781, 3.179327], [11.090496, 11.091394, 4.765416], [9.506087, 9.506985, 6.342153], [11.090496, 11.091394, 7.91889], [9.500883, 9.501781, 9.504979], [11.053393, 11.054292, 11.057489]]}}, {"cell": "clean Σ3(111) tilt boundary", "k_mesh": [5, 5, 2], "energy_eV": -998118.0298213629, "stress_GPa": [[3.2011, 0.0045, -0.0], [0.0045, 3.2063, 0.0], [-0.0, 0.0, 0.6049]], "total_site_moment_bohr_magnetons": 0.0, "start_made_by": "relaxation in the learned potential PET-OMat", "start_angstrom": {"symbols": ["W", "W", "W", "W", "W", "W", "W", "W", "W", "W", "W", "W", "W", "W", "W", "W", "W", "W", "W", "W", "W", "W", "W", "W", "W", "W", "W", "W", "W", "W", "W", "W", "W", "W", "W", "W", "W", "W", "W", "W", "W", "W", "W", "W", "W", "W", "W", "W", "W", "W", "W", "W", "W", "W", "W", "W", "W", "W", "W", "W", "W", "W", "W", "W", "W", "W", "W", "W", "W", "W", "W", "W", "W", "W", "W", "W", "W", "W", "W", "W", "W", "W", "W", "W", "W", "W", "W", "W", "W", "W", "W", "W", "W", "W", "W", "W"], "cell": [[8.96272, -0.0, -0.0], [4.48136, 7.761943, -0.0], [-2.24068, 1.293657, 22.683283]], "positions": [[3.373783, 1.951391, 17.48035], [5.614534, 3.245007, 18.725477], [7.855053, 4.538757, 19.48855], [3.374066, 1.951228, 20.377689], [5.614447, 3.245057, 21.345914], [7.854928, 4.538829, 22.229298], [1.132801, 0.657908, 0.478503], [3.373283, 1.95168, 1.361887], [5.613664, 3.245509, 2.330112], [1.132676, 0.65798, 3.219251], [3.373195, 1.95173, 3.982324], [5.613946, 3.245346, 5.227451], [5.614208, 3.245195, 16.236951], [3.373164, 4.539063, 15.473301], [3.37325, 1.951699, 14.583852], [5.613972, 3.245331, 13.614098], [3.37338, 4.538938, 12.741907], [3.373524, 1.95154, 11.819066], [5.614205, 3.245197, 10.888735], [1.132989, 0.657799, 9.965894], [3.373757, 1.951406, 9.093703], [5.614479, 3.245039, 8.123949], [1.133206, 0.657674, 7.2345], [3.373521, 1.951542, 6.47085], [5.614463, 5.832362, 17.48035], [7.855214, 7.125979, 18.725477], [10.095733, 8.419729, 19.48855], [5.614745, 5.832199, 20.377689], [7.855127, 7.126029, 21.345914], [10.095608, 8.419801, 22.229298], [3.373481, 4.538879, 0.478503], [5.613963, 5.832651, 1.361887], [7.854344, 7.126481, 2.330112], [3.373356, 4.538952, 3.219251], [5.613875, 5.832702, 3.982324], [7.854626, 7.126318, 5.227451], [7.854888, 7.126167, 16.236951], [5.613844, 8.420034, 15.473301], [5.61393, 5.83267, 14.583852], [7.854652, 7.126303, 13.614098], [5.61406, 8.419909, 12.741907], [5.614204, 5.832512, 11.819066], [7.854885, 7.126169, 10.888735], [3.373669, 4.538771, 9.965894], [5.614437, 5.832377, 9.093703], [7.855159, 7.12601, 8.123949], [3.373886, 4.538646, 7.2345], [5.614201, 5.832514, 6.47085], [-1.107577, 1.951391, 17.48035], [1.133174, 3.245007, 18.725477], [3.373693, 4.538757, 19.48855], [-1.107294, 1.951228, 20.377689], [1.133087, 3.245057, 21.345914], [3.373568, 4.538829, 22.229298], [5.614161, 0.657908, 0.478503], [7.854642, 1.95168, 1.361887], [10.095024, 3.245509, 2.330112], [5.614036, 0.65798, 3.219251], [7.854555, 1.95173, 3.982324], [10.095306, 3.245346, 5.227451], [1.132848, 3.245195, 16.236951], [7.854524, 4.539063, 15.473301], [7.85461, 1.951699, 14.583852], [1.132612, 3.245331, 13.614098], [7.85474, 4.538938, 12.741907], [7.854884, 1.95154, 11.819066], [1.132845, 3.245197, 10.888735], [5.614349, 0.657799, 9.965894], [7.855117, 1.951406, 9.093703], [1.133119, 3.245039, 8.123949], [5.614566, 0.657674, 7.2345], [7.854881, 1.951542, 6.47085], [1.133103, 5.832362, 17.48035], [3.373854, 7.125979, 18.725477], [5.614373, 8.419729, 19.48855], [1.133386, 5.832199, 20.377689], [3.373767, 7.126029, 21.345914], [5.614248, 8.419801, 22.229298], [7.854841, 4.538879, 0.478503], [10.095322, 5.832651, 1.361887], [12.335704, 7.126481, 2.330112], [7.854716, 4.538952, 3.219251], [10.095235, 5.832702, 3.982324], [12.335986, 7.126318, 5.227451], [3.373528, 7.126167, 16.236951], [10.095204, 8.420034, 15.473301], [10.09529, 5.83267, 14.583852], [3.373292, 7.126303, 13.614098], [10.09542, 8.419909, 12.741907], [10.095564, 5.832512, 11.819066], [3.373525, 7.126169, 10.888735], [7.855029, 4.538771, 9.965894], [10.095797, 5.832377, 9.093703], [3.373799, 7.12601, 8.123949], [7.855245, 4.538646, 7.2345], [10.095561, 5.832514, 6.47085]]}, "relaxed_by_dft_angstrom": {"symbols": ["W", "W", "W", "W", "W", "W", "W", "W", "W", "W", "W", "W", "W", "W", "W", "W", "W", "W", "W", "W", "W", "W", "W", "W", "W", "W", "W", "W", "W", "W", "W", "W", "W", "W", "W", "W", "W", "W", "W", "W", "W", "W", "W", "W", "W", "W", "W", "W", "W", "W", "W", "W", "W", "W", "W", "W", "W", "W", "W", "W", "W", "W", "W", "W", "W", "W", "W", "W", "W", "W", "W", "W", "W", "W", "W", "W", "W", "W", "W", "W", "W", "W", "W", "W", "W", "W", "W", "W", "W", "W", "W", "W", "W", "W", "W", "W"], "cell": [[8.96272, 0.0, 0.0], [4.48136, 7.761943, 0.0], [-2.24068, 1.293657, 22.683283]], "positions": [[3.37345, 1.951583, 17.48807], [5.614173, 3.245215, 18.728719], [7.8549, 4.538845, 19.471028], [3.373553, 1.951524, 20.388191], [5.614162, 3.245222, 21.335154], [7.854886, 4.538853, 22.244527], [1.132843, 0.657884, 0.463274], [3.373567, 1.951516, 1.372647], [5.614177, 3.245213, 2.31961], [1.132829, 0.657892, 3.236773], [3.373556, 1.951522, 3.979082], [5.61428, 3.245154, 5.219731], [5.614155, 3.245226, 16.237531], [3.373458, 4.538893, 15.479676], [3.373469, 1.951572, 14.577424], [5.614112, 3.245251, 13.626086], [3.373487, 4.538876, 12.730171], [3.373558, 1.951521, 11.828872], [5.614171, 3.245217, 10.878929], [1.132883, 0.657861, 9.97763], [3.373617, 1.951486, 9.081715], [5.614261, 3.245165, 8.130377], [1.132911, 0.657844, 7.228125], [3.373575, 1.951511, 6.47027], [5.61413, 5.832555, 17.48807], [7.854853, 7.126187, 18.728719], [10.09558, 8.419817, 19.471028], [5.614233, 5.832495, 20.388191], [7.854842, 7.126193, 21.335154], [10.095566, 8.419825, 22.244527], [3.373523, 4.538855, 0.463274], [5.614247, 5.832487, 1.372647], [7.854857, 7.126185, 2.31961], [3.373509, 4.538863, 3.236773], [5.614236, 5.832494, 3.979082], [7.85496, 7.126125, 5.219731], [7.854835, 7.126198, 16.237531], [5.614138, 8.419864, 15.479676], [5.614149, 5.832544, 14.577424], [7.854792, 7.126222, 13.626086], [5.614167, 8.419848, 12.730171], [5.614238, 5.832492, 11.828872], [7.854851, 7.126188, 10.878929], [3.373563, 4.538832, 9.97763], [5.614297, 5.832458, 9.081715], [7.854941, 7.126136, 8.130377], [3.373591, 4.538816, 7.228125], [5.614255, 5.832483, 6.47027], [-1.10791, 1.951583, 17.48807], [1.132813, 3.245215, 18.728719], [3.37354, 4.538845, 19.471028], [-1.107807, 1.951524, 20.388191], [1.132802, 3.245222, 21.335154], [3.373526, 4.538853, 22.244527], [5.614203, 0.657884, 0.463274], [7.854927, 1.951516, 1.372647], [10.095537, 3.245213, 2.31961], [5.614189, 0.657892, 3.236773], [7.854916, 1.951522, 3.979082], [10.09564, 3.245154, 5.219731], [1.132795, 3.245226, 16.237531], [7.854818, 4.538893, 15.479676], [7.854829, 1.951572, 14.577424], [1.132752, 3.245251, 13.626086], [7.854847, 4.538876, 12.730171], [7.854918, 1.951521, 11.828872], [1.132811, 3.245217, 10.878929], [5.614243, 0.657861, 9.97763], [7.854977, 1.951486, 9.081715], [1.132901, 3.245165, 8.130377], [5.614271, 0.657844, 7.228125], [7.854935, 1.951511, 6.47027], [1.13277, 5.832555, 17.48807], [3.373493, 7.126187, 18.728719], [5.61422, 8.419817, 19.471028], [1.132873, 5.832495, 20.388191], [3.373482, 7.126193, 21.335154], [5.614206, 8.419825, 22.244527], [7.854883, 4.538855, 0.463274], [10.095607, 5.832487, 1.372647], [12.336217, 7.126185, 2.31961], [7.854869, 4.538863, 3.236773], [10.095596, 5.832494, 3.979082], [12.33632, 7.126125, 5.219731], [3.373475, 7.126198, 16.237531], [10.095498, 8.419864, 15.479676], [10.095509, 5.832544, 14.577424], [3.373432, 7.126222, 13.626086], [10.095527, 8.419848, 12.730171], [10.095598, 5.832492, 11.828872], [3.373491, 7.126188, 10.878929], [7.854923, 4.538832, 9.97763], [10.095657, 5.832458, 9.081715], [3.373581, 7.126136, 8.130377], [7.854951, 4.538816, 7.228125], [10.095615, 5.832483, 6.47027]]}}, {"cell": "Σ3(111) tilt boundary with one Hg", "site": "in place of one W, 0.0 Å from site 3, 14 neighbours at 2.92–3.26 Å and the next at 4.48", "energy_from_the_grain_eV": -1.786, "k_mesh": [5, 5, 2], "energy_eV": -1001547.4025344597, "stress_GPa": [[2.5015, 0.0021, -0.002], [0.0021, 2.504, 0.0011], [-0.002, 0.0011, 0.4347]], "total_site_moment_bohr_magnetons": 0.0, "start_made_by": "relaxation in the learned potential PET-OMat", "start_angstrom": {"symbols": ["W", "W", "W", "W", "W", "W", "W", "W", "W", "W", "W", "W", "W", "W", "W", "W", "W", "W", "W", "W", "W", "W", "W", "W", "W", "W", "W", "W", "W", "W", "W", "W", "W", "W", "W", "W", "W", "W", "W", "W", "W", "W", "W", "W", "W", "W", "W", "W", "W", "W", "W", "W", "W", "W", "W", "W", "W", "W", "W", "Hg", "W", "W", "W", "W", "W", "W", "W", "W", "W", "W", "W", "W", "W", "W", "W", "W", "W", "W", "W", "W", "W", "W", "W", "W", "W", "W", "W", "W", "W", "W", "W", "W", "W", "W", "W", "W"], "cell": [[8.96272, 0.0, 0.0], [4.48136, 7.761943, 0.0], [-2.24068, 1.293657, 22.683283]], "positions": [[3.374825, 1.95523, 17.491812], [5.615211, 3.248716, 18.731318], [7.855886, 4.542717, 19.468836], [3.374931, 1.95517, 20.387226], [5.615321, 3.249106, 21.334676], [7.856168, 4.542554, 22.237532], [1.134127, 0.664002, 0.461125], [3.3806, 1.951897, 1.36631], [5.615569, 3.264245, 2.304367], [1.133833, 0.663584, 3.251352], [3.429284, 1.923789, 3.96104], [5.616068, 3.265812, 5.224115], [5.614356, 3.249748, 16.242821], [3.373802, 4.543239, 15.487322], [3.374213, 1.955583, 14.586742], [5.614772, 3.249587, 13.634429], [3.373606, 4.542428, 12.740117], [3.374437, 1.955456, 11.838831], [5.615042, 3.253662, 10.890766], [1.133711, 0.664151, 9.989196], [3.380325, 1.952055, 9.097227], [5.614772, 3.264193, 8.155752], [1.133028, 0.663899, 7.223852], [3.427431, 1.924859, 6.496591], [5.615212, 5.836372, 17.492355], [7.856186, 7.1302, 18.731318], [10.096918, 8.423485, 19.471068], [5.616185, 5.83581, 20.387995], [7.855904, 7.12991, 21.334676], [10.100589, 8.421367, 22.241656], [3.372713, 4.541346, 0.461125], [5.615347, 5.836294, 1.378947], [7.842918, 7.122126, 2.304367], [3.372928, 4.54181, 3.251352], [5.615751, 5.836061, 3.988172], [7.84181, 7.120911, 5.224115], [7.854866, 7.130425, 16.242821], [5.614392, 8.424056, 15.487322], [5.614817, 5.8366, 14.586271], [7.855214, 7.130144, 13.634429], [5.614998, 8.424632, 12.740117], [5.615173, 5.836394, 11.838338], [7.851819, 7.127873, 10.890766], [3.372376, 4.541632, 9.989196], [5.614979, 5.836506, 9.085553], [7.842564, 7.122842, 8.155752], [3.372251, 4.542349, 7.223852], [5.614184, 5.836965, 6.473125], [-1.106572, 1.954961, 17.492367], [1.134453, 3.248709, 18.731587], [3.374639, 4.543041, 19.471014], [-1.106457, 1.955818, 20.387961], [1.133795, 3.24909, 21.334654], [3.374825, 4.546949, 22.241632], [5.615415, 0.661626, 0.455593], [7.849885, 1.951924, 1.36612], [10.097089, 3.248758, 2.294963], [5.615443, 0.66161, 3.236282], [7.802875, 1.923649, 3.96091], [10.09841, 3.247996, 5.223451], [1.132949, 3.249578, 16.242956], [7.855027, 4.543214, 15.48736], [7.855345, 1.95553, 14.586809], [1.133378, 3.249332, 13.635207], [7.856479, 4.542376, 12.740167], [7.855781, 1.955407, 11.83894], [1.133643, 3.249178, 10.89379], [5.615004, 0.661863, 9.993633], [7.849404, 1.952008, 9.09753], [1.133454, 3.249288, 8.164674], [5.614409, 0.662205, 7.235703], [7.802258, 1.925446, 6.496894], [1.134359, 5.83637, 17.492367], [3.374814, 7.129866, 18.731582], [5.614982, 8.423429, 19.471014], [1.133676, 5.835842, 20.387961], [3.374547, 7.130019, 21.335724], [5.61169, 8.421314, 22.241632], [7.858151, 4.54141, 0.46135], [10.096579, 5.843312, 1.36612], [12.350834, 7.122188, 2.304228], [7.858217, 4.541372, 3.252355], [10.09756, 5.898162, 3.96091], [12.352681, 7.121121, 5.224155], [3.3737, 7.130509, 16.242856], [10.095737, 8.424168, 15.487399], [10.096185, 5.83678, 14.586809], [3.374331, 7.130144, 13.6344], [10.096333, 8.423825, 12.740777], [10.096512, 5.836464, 11.83894], [3.378338, 7.127831, 10.890718], [7.85761, 4.541722, 9.989267], [10.096265, 5.843686, 9.09753], [3.386902, 7.122886, 8.155742], [7.856246, 4.54251, 7.224243], [10.095696, 5.897797, 6.496894]]}, "relaxed_by_dft_angstrom": {"symbols": ["W", "W", "W", "W", "W", "W", "W", "W", "W", "W", "W", "W", "W", "W", "W", "W", "W", "W", "W", "W", "W", "W", "W", "W", "W", "W", "W", "W", "W", "W", "W", "W", "W", "W", "W", "W", "W", "W", "W", "W", "W", "W", "W", "W", "W", "W", "W", "W", "W", "W", "W", "W", "W", "W", "W", "W", "W", "W", "W", "Hg", "W", "W", "W", "W", "W", "W", "W", "W", "W", "W", "W", "W", "W", "W", "W", "W", "W", "W", "W", "W", "W", "W", "W", "W", "W", "W", "W", "W", "W", "W", "W", "W", "W", "W", "W", "W"], "cell": [[8.96272, 0.0, 0.0], [4.48136, 7.761943, 0.0], [-2.24068, 1.293657, 22.683283]], "positions": [[3.374338, 1.955512, 17.494279], [5.6131, 3.2469, 18.730397], [7.855924, 4.542696, 19.47636], [3.375106, 1.955069, 20.387453], [5.61092, 3.246285, 21.338431], [7.856259, 4.542503, 22.234575], [1.134229, 0.667892, 0.470919], [3.383173, 1.950411, 1.365733], [5.61542, 3.262699, 2.315683], [1.134114, 0.667232, 3.254578], [3.430654, 1.922998, 3.962419], [5.615085, 3.270267, 5.224159], [5.616268, 3.250614, 16.242906], [3.373811, 4.543271, 15.488474], [3.375272, 1.954973, 14.590114], [5.614668, 3.251523, 13.632389], [3.372529, 4.541725, 12.74358], [3.377158, 1.953884, 11.835473], [5.614789, 3.253737, 10.891798], [1.133487, 0.66845, 9.979345], [3.383647, 1.950137, 9.096981], [5.614912, 3.262492, 8.144726], [1.133601, 0.667032, 7.216714], [3.428236, 1.924394, 6.497221], [5.615055, 5.836462, 17.48982], [7.856704, 7.132937, 18.730397], [10.098824, 8.422386, 19.474706], [5.617838, 5.834855, 20.381954], [7.856147, 7.135131, 21.338431], [10.101624, 8.420769, 22.240316], [3.369395, 4.539314, 0.470919], [5.6154, 5.836263, 1.385037], [7.844182, 7.123028, 2.315683], [3.369909, 4.539743, 3.254578], [5.615279, 5.836333, 3.987792], [7.837461, 7.119534, 5.224159], [7.855072, 7.128336, 16.242906], [5.614369, 8.424032, 15.488474], [5.614171, 5.836972, 14.584157], [7.853484, 7.129267, 13.632389], [5.615067, 8.425915, 12.74358], [5.614905, 5.836549, 11.824718], [7.851628, 7.128055, 10.891798], [3.368541, 4.539677, 9.979345], [5.614803, 5.836608, 9.078057], [7.844107, 7.123571, 8.144726], [3.369826, 4.540287, 7.216714], [5.615125, 5.836421, 6.47085], [-1.106993, 1.955278, 17.493665], [1.136702, 3.247411, 18.730253], [3.375078, 4.544838, 19.474228], [-1.106555, 1.957471, 20.382882], [1.138778, 3.246213, 21.338324], [3.374976, 4.548057, 22.239998], [5.61546, 0.6616, 0.463818], [7.848016, 1.950422, 1.365659], [10.096993, 3.248814, 2.308145], [5.615405, 0.661631, 3.235218], [7.80005, 1.923042, 3.962381], [10.096097, 3.249331, 5.225491], [1.132053, 3.250096, 16.242315], [7.855851, 4.542738, 15.486401], [7.854385, 1.9543, 14.588383], [1.133568, 3.249221, 13.630662], [7.857101, 4.542016, 12.743055], [7.852464, 1.953968, 11.835255], [1.133441, 3.249294, 10.89672], [5.614866, 0.661942, 9.988263], [7.846186, 1.949902, 9.096885], [1.133661, 3.249168, 8.15236], [5.614861, 0.661946, 7.23449], [7.801424, 1.924178, 6.497247], [1.133875, 5.836575, 17.493665], [3.374582, 7.13, 18.734335], [5.613646, 8.422151, 19.474228], [1.132195, 5.8351, 20.382882], [3.374864, 7.129837, 21.346863], [5.610807, 8.42063, 22.239998], [7.861596, 4.539421, 0.471047], [10.096945, 5.845681, 1.365659], [12.349495, 7.12296, 2.315606], [7.860727, 4.539923, 3.254139], [10.096674, 5.900911, 3.962381], [12.35509, 7.11973, 5.224065], [3.374597, 7.129991, 16.246055], [10.096603, 8.423668, 15.488386], [10.096771, 5.838226, 14.588383], [3.376057, 7.129148, 13.632286], [10.096019, 8.424005, 12.742833], [10.096098, 5.840056, 11.835255], [3.378051, 7.127997, 10.89226], [7.861287, 4.5396, 9.97907], [10.096481, 5.847526, 9.096885], [3.385663, 7.123602, 8.144636], [7.860309, 4.540164, 7.216741], [10.096377, 5.899153, 6.497247]]}}, {"cell": "Σ3(111) tilt boundary with one Hg", "site": "in place of one W, 0.4 Å from site 2, 3 neighbours at 2.71 Å and the next at 2.92", "energy_from_the_grain_eV": -1.29, "k_mesh": [5, 5, 2], "energy_eV": -1001546.9053778945, "stress_GPa": [[2.514, 0.002, 0.0008], [0.002, 2.5164, -0.0005], [0.0008, -0.0005, 0.1747]], "total_site_moment_bohr_magnetons": 0.0, "start_made_by": "relaxation in the learned potential PET-OMat", "start_angstrom": {"symbols": ["W", "W", "W", "W", "W", "W", "W", "W", "W", "Hg", "W", "W", "W", "W", "W", "W", "W", "W", "W", "W", "W", "W", "W", "W", "W", "W", "W", "W", "W", "W", "W", "W", "W", "W", "W", "W", "W", "W", "W", "W", "W", "W", "W", "W", "W", "W", "W", "W", "W", "W", "W", "W", "W", "W", "W", "W", "W", "W", "W", "W", "W", "W", "W", "W", "W", "W", "W", "W", "W", "W", "W", "W", "W", "W", "W", "W", "W", "W", "W", "W", "W", "W", "W", "W", "W", "W", "W", "W", "W", "W", "W", "W", "W", "W", "W", "W"], "cell": [[8.96272, 0.0, 0.0], [4.48136, 7.761943, 0.0], [-2.24068, 1.293657, 22.683283]], "positions": [[3.374904, 1.954285, 17.48713], [5.620083, 3.246244, 18.725338], [7.855444, 4.5413, 19.47415], [3.374427, 1.958312, 20.383995], [5.611715, 3.251077, 21.327666], [7.855672, 4.544576, 22.247506], [1.133887, 0.661723, 0.457503], [3.366657, 1.951533, 1.356116], [5.61489, 3.249243, 2.274102], [1.132969, 0.662253, 3.799787], [3.463093, 2.006273, 3.974068], [5.615094, 3.249125, 5.213223], [5.614429, 3.249509, 16.235929], [3.374393, 4.542795, 15.479587], [3.374806, 1.954891, 14.578428], [5.615349, 3.248979, 13.626238], [3.374804, 4.542558, 12.730748], [3.374952, 1.955015, 11.830916], [5.615505, 3.248888, 10.879857], [1.134173, 0.661557, 9.983127], [3.374538, 1.955159, 9.08479], [5.615338, 3.248985, 8.127027], [1.133588, 0.661894, 7.241384], [3.368007, 1.952109, 6.474026], [5.616363, 5.836607, 17.48713], [7.855648, 7.13017, 18.730761], [10.097572, 8.42478, 19.47415], [5.612638, 5.835006, 20.383995], [7.855352, 7.13034, 21.335863], [10.094848, 8.422945, 22.247506], [3.369924, 4.545375, 0.448172], [5.614624, 5.845126, 1.356116], [7.854993, 7.130548, 2.326604], [3.381102, 4.53892, 3.223408], [5.615434, 5.734239, 3.974068], [7.890614, 7.109982, 5.226854], [7.855679, 7.130152, 16.239776], [5.614945, 8.42384, 15.480641], [5.615789, 5.836389, 14.578428], [7.856202, 7.129849, 13.627592], [5.615616, 8.423453, 12.732277], [5.615756, 5.836201, 11.830916], [7.856768, 7.129523, 10.88014], [3.376109, 4.541804, 9.979182], [5.615422, 5.836486, 9.08479], [7.857378, 7.129171, 8.134686], [3.377003, 4.541287, 7.23048], [5.6148, 5.843668, 6.474026], [-1.106438, 1.955174, 17.490101], [1.128577, 3.246231, 18.725389], [3.374065, 4.542983, 19.458878], [-1.106968, 1.955482, 20.407453], [1.136292, 3.251031, 21.327518], [3.374422, 4.542777, 22.238845], [5.615112, 0.656933, 0.448169], [7.863294, 1.951127, 1.356224], [10.096447, 3.248136, 2.327459], [5.61483, 0.66986, 3.223066], [7.766192, 2.007188, 3.974381], [10.097178, 3.28873, 5.228557], [1.134152, 3.249624, 16.235982], [7.855671, 4.542714, 15.480445], [7.856051, 1.955308, 14.577873], [1.133981, 3.249198, 13.626432], [7.856264, 4.542568, 12.731003], [7.856349, 1.955137, 11.830998], [1.134212, 3.249525, 10.87983], [5.615501, 0.662968, 9.979389], [7.856227, 1.955206, 9.084871], [1.133893, 3.250622, 8.134865], [5.614647, 0.665417, 7.230506], [7.861943, 1.951907, 6.474831], [1.133378, 5.836645, 17.487039], [3.374341, 7.13601, 18.725389], [5.613409, 8.424726, 19.474318], [1.136064, 5.835094, 20.383999], [3.374044, 7.126928, 21.327518], [5.616468, 8.42296, 22.247784], [7.860007, 4.545205, 0.448169], [10.096552, 5.836383, 1.374959], [12.337987, 7.130597, 2.327459], [7.848672, 4.538986, 3.223066], [10.096194, 5.83659, 3.98242], [12.303197, 7.109668, 5.228557], [3.374192, 7.129486, 16.235982], [10.096462, 8.423877, 15.480445], [10.096411, 5.836465, 14.578326], [3.374475, 7.129847, 13.626432], [10.096885, 8.423438, 12.731003], [10.096892, 5.836186, 11.830297], [3.374307, 7.129483, 10.87983], [7.854976, 4.541851, 9.979389], [10.096652, 5.836325, 9.082337], [3.373198, 7.129212, 8.134865], [7.852427, 4.541366, 7.230506], [10.095901, 5.836759, 6.46981]]}, "relaxed_by_dft_angstrom": {"symbols": ["W", "W", "W", "W", "W", "W", "W", "W", "W", "Hg", "W", "W", "W", "W", "W", "W", "W", "W", "W", "W", "W", "W", "W", "W", "W", "W", "W", "W", "W", "W", "W", "W", "W", "W", "W", "W", "W", "W", "W", "W", "W", "W", "W", "W", "W", "W", "W", "W", "W", "W", "W", "W", "W", "W", "W", "W", "W", "W", "W", "W", "W", "W", "W", "W", "W", "W", "W", "W", "W", "W", "W", "W", "W", "W", "W", "W", "W", "W", "W", "W", "W", "W", "W", "W", "W", "W", "W", "W", "W", "W", "W", "W", "W", "W", "W", "W"], "cell": [[8.96272, 0.0, 0.0], [4.48136, 7.761943, 0.0], [-2.24068, 1.293657, 22.683283]], "positions": [[3.374497, 1.95317, 17.489925], [5.623265, 3.244408, 18.722155], [7.855973, 4.544136, 19.480758], [3.374484, 1.957886, 20.378473], [5.611078, 3.251444, 21.332985], [7.855811, 4.542685, 22.238815], [1.133746, 0.661804, 0.456507], [3.359582, 1.946782, 1.362636], [5.615217, 3.249054, 2.27791], [1.133952, 0.661685, 3.677855], [3.46426, 2.007517, 3.98088], [5.615269, 3.249024, 5.199852], [5.612224, 3.250782, 16.235744], [3.374889, 4.542508, 15.479616], [3.374395, 1.954902, 14.581889], [5.615012, 3.249173, 13.623281], [3.374335, 4.542828, 12.735259], [3.373106, 1.954313, 11.830015], [5.614979, 3.249192, 10.884937], [1.133753, 0.6618, 9.974384], [3.376953, 1.956902, 9.089949], [5.614949, 3.249209, 8.118242], [1.133471, 0.661963, 7.250183], [3.362303, 1.947992, 6.479708], [5.617126, 5.837517, 17.489925], [7.855657, 7.130164, 18.723998], [10.095381, 8.422905, 19.480758], [5.613035, 5.83517, 20.378473], [7.85577, 7.130099, 21.336063], [10.096557, 8.42377, 22.238815], [3.370827, 4.544854, 0.455014], [5.6152, 5.853628, 1.362636], [7.860249, 7.127513, 2.334379], [3.37802, 4.540701, 3.20103], [5.614942, 5.732607, 3.98088], [7.872804, 7.120265, 5.228139], [7.856196, 7.129853, 16.234634], [5.613817, 8.424491, 15.481838], [5.615574, 5.836739, 14.581889], [7.85593, 7.130007, 13.62757], [5.61471, 8.423975, 12.737053], [5.61544, 5.83815, 11.830015], [7.8567, 7.129562, 10.885592], [3.377493, 4.541005, 9.979891], [5.615122, 5.833523, 9.089949], [7.860061, 7.127622, 8.139672], [3.376833, 4.541386, 7.238513], [5.615513, 5.850666, 6.479708], [-1.107069, 1.955539, 17.498758], [1.125505, 3.244062, 18.722287], [3.374259, 4.542872, 19.460879], [-1.106839, 1.955406, 20.396464], [1.137814, 3.251391, 21.333022], [3.374446, 4.542764, 22.23766], [5.61516, 0.65753, 0.454952], [7.870733, 1.946831, 1.362225], [10.096361, 3.254006, 2.334163], [5.615102, 0.665856, 3.201058], [7.766159, 2.007207, 3.980379], [10.096656, 3.268768, 5.227435], [1.136952, 3.251325, 16.235898], [7.855481, 4.541122, 15.481238], [7.855872, 1.955412, 14.584363], [1.133781, 3.249399, 13.625827], [7.855802, 4.542286, 12.7357], [7.857174, 1.95466, 11.83005], [1.133834, 3.250239, 10.886312], [5.615188, 0.665346, 9.979558], [7.85339, 1.956844, 9.090441], [1.134002, 3.254078, 8.139398], [5.615433, 0.664576, 7.239486], [7.868047, 1.948382, 6.478883], [1.131813, 5.837549, 17.489118], [3.374684, 7.139754, 18.722287], [5.616341, 8.423034, 19.481153], [1.135981, 5.835142, 20.378316], [3.374492, 7.12543, 21.333022], [5.615069, 8.423768, 22.239074], [7.859515, 4.544866, 0.454952], [10.096577, 5.836369, 1.357359], [12.33286, 7.127737, 2.334163], [7.852275, 4.540753, 3.201058], [10.096748, 5.83627, 3.997385], [12.320224, 7.1201, 5.227435], [3.374118, 7.126209, 16.235898], [10.097745, 8.424838, 15.481238], [10.09592, 5.836748, 14.580939], [3.3742, 7.129918, 13.625827], [10.096898, 8.423978, 12.7357], [10.096216, 5.836577, 11.829263], [3.373499, 7.129453, 10.886312], [7.852759, 4.540934, 9.979558], [10.096645, 5.83633, 9.095396], [3.370259, 7.127389, 8.139398], [7.853549, 4.541106, 7.239486], [10.09619, 5.836592, 6.484001]]}}, {"cell": "Σ3(111) tilt boundary with one Hg", "site": "in place of one W, 0.1 Å from site 1, with like sites only 2.49 Å apart, 11 neighbours at 2.55–3.02 Å and the next at 4.18", "energy_from_the_grain_eV": -0.876, "k_mesh": [5, 5, 2], "energy_eV": -1001546.4908009073, "stress_GPa": [[2.6682, 0.0024, 0.002], [0.0024, 2.671, -0.0012], [0.002, -0.0012, 0.0894]], "total_site_moment_bohr_magnetons": 0.0, "start_made_by": "relaxation in the learned potential PET-OMat", "start_angstrom": {"symbols": ["W", "W", "W", "W", "W", "W", "W", "W", "W", "W", "W", "W", "W", "W", "W", "W", "W", "W", "W", "W", "W", "W", "W", "W", "W", "W", "W", "W", "W", "W", "W", "W", "W", "W", "W", "W", "W", "W", "W", "W", "W", "W", "W", "W", "W", "W", "W", "Hg", "W", "W", "W", "W", "W", "W", "W", "W", "W", "W", "W", "W", "W", "W", "W", "W", "W", "W", "W", "W", "W", "W", "W", "W", "W", "W", "W", "W", "W", "W", "W", "W", "W", "W", "W", "W", "W", "W", "W", "W", "W", "W", "W", "W", "W", "W", "W", "W"], "cell": [[8.96272, 0.0, 0.0], [4.48136, 7.761943, 0.0], [-2.24068, 1.293657, 22.683283]], "positions": [[3.37486, 1.95521, 17.493077], [5.616856, 3.248654, 18.733005], [7.857121, 4.542004, 19.472597], [3.376009, 1.954548, 20.386962], [5.617214, 3.248909, 21.334233], [7.857303, 4.541899, 22.243901], [1.135289, 0.662078, 0.458609], [3.374293, 1.955538, 1.370315], [5.616685, 3.249851, 2.306883], [1.135049, 0.649352, 3.239746], [3.383819, 1.950038, 3.980349], [5.615876, 3.190167, 5.164543], [5.613602, 3.248864, 16.245304], [3.372548, 4.543248, 15.490673], [3.373002, 1.956283, 14.588598], [5.614023, 3.248764, 13.63747], [3.372338, 4.542626, 12.743613], [3.376908, 1.954029, 11.838638], [5.614302, 3.243643, 10.899164], [1.132867, 0.664287, 9.990847], [3.383274, 1.950352, 9.097909], [5.613459, 3.261115, 8.130075], [1.131941, 0.731385, 7.259019], [3.36657, 1.959997, 6.47469], [5.615705, 5.836087, 17.495598], [7.857062, 7.128806, 18.733005], [10.097542, 8.423125, 19.470886], [5.616613, 5.835562, 20.389033], [7.857022, 7.128368, 21.334233], [10.098182, 8.422756, 22.241488], [3.37496, 4.541302, 0.458609], [5.616394, 5.835689, 1.358423], [7.85594, 7.128356, 2.306883], [3.385861, 4.547873, 3.239746], [5.616933, 5.835378, 3.954974], [7.907225, 7.158899, 5.164543], [7.855255, 7.13152, 16.245304], [5.613758, 8.425138, 15.490673], [5.614153, 5.836984, 14.596161], [7.855552, 7.131205, 13.63747], [5.614192, 8.425631, 12.743613], [5.614279, 5.83691, 11.864845], [7.860126, 7.133523, 10.899164], [3.371836, 4.542295, 9.990847], [5.613578, 5.837315, 9.186551], [7.844574, 7.125518, 8.130075], [3.313264, 4.509547, 7.259019], [5.614076, 5.837028, 6.51197], [-1.106323, 1.955348, 17.493377], [1.134738, 3.248545, 18.732527], [3.375449, 4.541891, 19.470956], [-1.105381, 1.954511, 20.3889], [1.134128, 3.248898, 21.334005], [3.375859, 4.542091, 22.241624], [5.616694, 0.660887, 0.451394], [7.858756, 1.955645, 1.370304], [10.098059, 3.248198, 2.324258], [5.616536, 0.660979, 3.208917], [7.849737, 1.949909, 3.980541], [10.097009, 3.248805, 5.197576], [1.132356, 3.249921, 16.244242], [7.854885, 4.543296, 15.490728], [7.855027, 1.956338, 14.588595], [1.132621, 3.249769, 13.636788], [7.85609, 4.542601, 12.743563], [7.851692, 1.953985, 11.838655], [1.132766, 3.249684, 10.892289], [5.614155, 0.662353, 9.977561], [7.844617, 1.950309, 9.09792], [1.132337, 3.249933, 8.165057], [5.613833, 0.662538, 7.240225], [7.860678, 1.960404, 6.474862], [1.134149, 5.83596, 17.493377], [3.375845, 7.129271, 18.732299], [5.616383, 8.423302, 19.470956], [1.135346, 5.835563, 20.3889], [3.375664, 7.129374, 21.332246], [5.616414, 8.422847, 22.241624], [7.858287, 4.541332, 0.458602], [10.097792, 5.833769, 1.370304], [12.340245, 7.128301, 2.306585], [7.846743, 4.547996, 3.240074], [10.09825, 5.844448, 3.980541], [12.287076, 7.158998, 5.164282], [3.37193, 7.131531, 16.244588], [10.094952, 8.424621, 15.489494], [10.095327, 5.836652, 14.588595], [3.372524, 7.131188, 13.637593], [10.095579, 8.42426, 12.744709], [10.095699, 5.840716, 11.838655], [3.368341, 7.133603, 10.899099], [7.856381, 4.542432, 9.990606], [10.095342, 5.848681, 9.09792], [3.382622, 7.125358, 8.129765], [7.913157, 4.509652, 7.259343], [10.094631, 5.829725, 6.474862]]}, "relaxed_by_dft_angstrom": {"symbols": ["W", "W", "W", "W", "W", "W", "W", "W", "W", "W", "W", "W", "W", "W", "W", "W", "W", "W", "W", "W", "W", "W", "W", "W", "W", "W", "W", "W", "W", "W", "W", "W", "W", "W", "W", "W", "W", "W", "W", "W", "W", "W", "W", "W", "W", "W", "W", "Hg", "W", "W", "W", "W", "W", "W", "W", "W", "W", "W", "W", "W", "W", "W", "W", "W", "W", "W", "W", "W", "W", "W", "W", "W", "W", "W", "W", "W", "W", "W", "W", "W", "W", "W", "W", "W", "W", "W", "W", "W", "W", "W", "W", "W", "W", "W", "W", "W"], "cell": [[8.96272, 0.0, 0.0], [4.48136, 7.761943, 0.0], [-2.24068, 1.293657, 22.683283]], "positions": [[3.375866, 1.95463, 17.493984], [5.617561, 3.249652, 18.733096], [7.857149, 4.541988, 19.473291], [3.375791, 1.954673, 20.383697], [5.617357, 3.248847, 21.335838], [7.857222, 4.541946, 22.245636], [1.135346, 0.658013, 0.460395], [3.373167, 1.956188, 1.37202], [5.616676, 3.246005, 2.312524], [1.135182, 0.654579, 3.243861], [3.384492, 1.94965, 3.98524], [5.615368, 3.222463, 5.156378], [5.61349, 3.246874, 16.245514], [3.371558, 4.542435, 15.493947], [3.373411, 1.956047, 14.589354], [5.614101, 3.250747, 13.636224], [3.37102, 4.542286, 12.746887], [3.375898, 1.954612, 11.837668], [5.613925, 3.243654, 10.895733], [1.132577, 0.66317, 9.99054], [3.387809, 1.947734, 9.092699], [5.613908, 3.263188, 8.117671], [1.132618, 0.727553, 7.247688], [3.361088, 1.963162, 6.475979], [5.615304, 5.836318, 17.491774], [7.856552, 7.127697, 18.733096], [10.096798, 8.423555, 19.472347], [5.616769, 5.835473, 20.387734], [7.857146, 7.128275, 21.335838], [10.097793, 8.422981, 22.242665], [3.378509, 4.543285, 0.460395], [5.616509, 5.835623, 1.364678], [7.859268, 7.130287, 2.312524], [3.381401, 4.545144, 3.243861], [5.616463, 5.835649, 3.983166], [7.879001, 7.143191, 5.156378], [7.856921, 7.132611, 16.245514], [5.613966, 8.426401, 15.493947], [5.613967, 5.83709, 14.594888], [7.853873, 7.130146, 13.636224], [5.613827, 8.426942, 12.746887], [5.614054, 5.83704, 11.860379], [7.859928, 7.133845, 10.895733], [3.372659, 4.543105, 9.99054], [5.613955, 5.837097, 9.196817], [7.843002, 7.124093, 8.117671], [3.316922, 4.510878, 7.247688], [5.614218, 5.836945, 6.537115], [-1.108115, 1.954749, 17.495521], [1.133908, 3.249025, 18.731219], [3.375627, 4.54093, 19.472064], [-1.105513, 1.955007, 20.38826], [1.134196, 3.248859, 21.335181], [3.375805, 4.541889, 22.242635], [5.616329, 0.661098, 0.456898], [7.859899, 1.956279, 1.372343], [10.097878, 3.248303, 2.316882], [5.61643, 0.66104, 3.212491], [7.848696, 1.949389, 3.985059], [10.096662, 3.249005, 5.20321], [1.133337, 3.249354, 16.242726], [7.856666, 4.542267, 15.494169], [7.854577, 1.956118, 14.589391], [1.132566, 3.2498, 13.638084], [7.856838, 4.542168, 12.747019], [7.852112, 1.9547, 11.837537], [1.132557, 3.249805, 10.892802], [5.613999, 0.662443, 9.962849], [7.840315, 1.947678, 9.092639], [1.132686, 3.24973, 8.17751], [5.614017, 0.662432, 7.209521], [7.866749, 1.963323, 6.475707], [1.133772, 5.837811, 17.495521], [3.376258, 7.129032, 18.732535], [5.617304, 8.42363, 19.472064], [1.134849, 5.835429, 20.38826], [3.375694, 7.129358, 21.336283], [5.616563, 8.422996, 22.242635], [7.854543, 4.543493, 0.460379], [10.097814, 5.832461, 1.372343], [12.336614, 7.130397, 2.312251], [7.851624, 4.545179, 3.244505], [10.098179, 5.845609, 3.985059], [12.314497, 7.143166, 5.15582], [3.371226, 7.131937, 16.245471], [10.095648, 8.424219, 15.487094], [10.095293, 5.837151, 14.589391], [3.37418, 7.130232, 13.635677], [10.095426, 8.424347, 12.745202], [10.095289, 5.839995, 11.837537], [3.367895, 7.133861, 10.895709], [7.855337, 4.543034, 9.990445], [10.095471, 5.853722, 9.092639], [3.384934, 7.124023, 8.117245], [7.91113, 4.510823, 7.248007], [10.095139, 5.823008, 6.475707]]}}, {"cell": "clean Σ5(310) tilt boundary", "k_mesh": [4, 3, 2], "energy_eV": -1122879.6833611936, "stress_GPa": [[5.3505, -0.0, -0.0], [-0.0, 3.3657, -0.0], [-0.0, -0.0, 0.2856]], "total_site_moment_bohr_magnetons": 0.0, "start_made_by": "relaxation in the learned potential PET-OMat", "start_angstrom": {"symbols": ["W", "W", "W", "W", "W", "W", "W", "W", "W", "W", "W", "W", "W", "W", "W", "W", "W", "W", "W", "W", "W", "W", "W", "W", "W", "W", "W", "W", "W", "W", "W", "W", "W", "W", "W", "W", "W", "W", "W", "W", "W", "W", "W", "W", "W", "W", "W", "W", "W", "W", "W", "W", "W", "W", "W", "W", "W", "W", "W", "W", "W", "W", "W", "W", "W", "W", "W", "W", "W", "W", "W", "W", "W", "W", "W", "W", "W", "W", "W", "W", "W", "W", "W", "W", "W", "W", "W", "W", "W", "W", "W", "W", "W", "W", "W", "W", "W", "W", "W", "W", "W", "W", "W", "W", "W", "W", "W", "W"], "cell": [[9.5064, 0.0, 0.0], [0.0, 10.020625, -0.0], [0.0, 0.0, 18.675206]], "positions": [[2.373036, 4.049415, 14.532093], [3.667235, 2.016267, 15.774028], [3.725442, 5.015273, 16.673245], [2.123932, 3.023642, 17.701114], [0.545757, 0.999343, 0.038928], [3.714557, 4.023416, 1.012449], [2.123932, 1.999118, 2.02547], [2.141042, 5.017799, 3.053339], [3.667235, 3.006492, 3.952556], [1.078836, 2.016267, 13.290159], [2.605029, 0.00496, 12.390942], [2.622139, 3.023642, 11.363073], [1.031514, 0.999343, 10.350052], [8.953514, 9.033728, 9.376531], [2.622139, 1.999118, 8.363511], [1.020629, 0.007487, 7.335642], [1.078836, 3.006492, 6.436425], [2.373036, 0.973344, 5.19449], [3.957436, 9.059728, 14.532093], [5.251635, 7.02658, 15.774028], [5.309842, 0.00496, 16.673245], [3.708332, 8.033954, 17.701114], [2.130157, 6.009656, 0.038928], [5.298957, 9.033728, 1.012449], [3.708332, 7.00943, 2.02547], [3.725442, 0.007487, 3.053339], [5.251635, 8.016805, 3.952556], [2.663236, 7.02658, 13.290159], [4.189429, 5.015273, 12.390942], [4.206539, 8.033954, 11.363073], [2.615914, 6.009656, 10.350052], [1.031514, 4.023416, 9.376531], [4.206539, 7.00943, 8.363511], [2.605029, 5.017799, 7.335642], [2.663236, 8.016805, 6.436425], [3.957436, 5.983657, 5.19449], [5.541836, 4.049415, 14.532093], [6.836035, 2.016267, 15.774028], [6.894242, 5.015273, 16.673245], [5.292732, 3.023642, 17.701114], [3.714557, 0.999343, 0.038928], [6.883357, 4.023416, 1.012449], [5.292732, 1.999118, 2.02547], [5.309842, 5.017799, 3.053339], [6.836035, 3.006492, 3.952556], [4.247636, 2.016267, 13.290159], [5.773829, 0.00496, 12.390942], [5.790939, 3.023642, 11.363073], [4.200314, 0.999343, 10.350052], [2.615914, 9.033728, 9.376531], [5.790939, 1.999118, 8.363511], [4.189429, 0.007487, 7.335642], [4.247636, 3.006492, 6.436425], [5.541836, 0.973344, 5.19449], [7.126236, 9.059728, 14.532093], [8.420435, 7.02658, 15.774028], [8.478642, 0.00496, 16.673245], [6.877132, 8.033954, 17.701114], [5.298957, 6.009656, 0.038928], [8.467757, 9.033728, 1.012449], [6.877132, 7.00943, 2.02547], [6.894242, 0.007487, 3.053339], [8.420435, 8.016805, 3.952556], [5.832036, 7.02658, 13.290159], [7.358229, 5.015273, 12.390942], [7.375339, 8.033954, 11.363073], [5.784714, 6.009656, 10.350052], [4.200314, 4.023416, 9.376531], [7.375339, 7.00943, 8.363511], [5.773829, 5.017799, 7.335642], [5.832036, 8.016805, 6.436425], [7.126236, 5.983657, 5.19449], [8.710636, 4.049415, 14.532093], [0.498435, 2.016267, 15.774028], [0.556642, 5.015273, 16.673245], [8.461532, 3.023642, 17.701114], [6.883357, 0.999343, 0.038928], [0.545757, 4.023416, 1.012449], [8.461532, 1.999118, 2.02547], [8.478642, 5.017799, 3.053339], [0.498435, 3.006492, 3.952556], [7.416436, 2.016267, 13.290159], [8.942629, 0.00496, 12.390942], [8.959739, 3.023642, 11.363073], [7.369114, 0.999343, 10.350052], [5.784714, 9.033728, 9.376531], [8.959739, 1.999118, 8.363511], [7.358229, 0.007487, 7.335642], [7.416436, 3.006492, 6.436425], [8.710636, 0.973344, 5.19449], [0.788636, 9.059728, 14.532093], [2.082835, 7.02658, 15.774028], [2.141042, 0.00496, 16.673245], [0.539532, 8.033954, 17.701114], [8.467757, 6.009656, 0.038928], [2.130157, 9.033728, 1.012449], [0.539532, 7.00943, 2.02547], [0.556642, 0.007487, 3.053339], [2.082835, 8.016805, 3.952556], [9.000836, 7.02658, 13.290159], [1.020629, 5.015273, 12.390942], [1.037739, 8.033954, 11.363073], [8.953514, 6.009656, 10.350052], [7.369114, 4.023416, 9.376531], [1.037739, 7.00943, 8.363511], [8.942629, 5.017799, 7.335642], [9.000836, 8.016805, 6.436425], [0.788636, 5.983657, 5.19449]]}, "relaxed_by_dft_angstrom": {"symbols": ["W", "W", "W", "W", "W", "W", "W", "W", "W", "W", "W", "W", "W", "W", "W", "W", "W", "W", "W", "W", "W", "W", "W", "W", "W", "W", "W", "W", "W", "W", "W", "W", "W", "W", "W", "W", "W", "W", "W", "W", "W", "W", "W", "W", "W", "W", "W", "W", "W", "W", "W", "W", "W", "W", "W", "W", "W", "W", "W", "W", "W", "W", "W", "W", "W", "W", "W", "W", "W", "W", "W", "W", "W", "W", "W", "W", "W", "W", "W", "W", "W", "W", "W", "W", "W", "W", "W", "W", "W", "W", "W", "W", "W", "W", "W", "W", "W", "W", "W", "W", "W", "W", "W", "W", "W", "W", "W", "W"], "cell": [[9.5064, 0.0, 0.0], [0.0, 10.020625, 0.0], [0.0, 0.0, 18.675206]], "positions": [[2.373036, 4.037517, 14.532093], [3.594431, 2.003115, 15.765223], [3.662428, 5.007804, 16.67887], [2.076861, 3.022158, 17.704202], [0.490946, 1.002311, 0.036377], [3.659746, 4.020448, 1.015001], [2.076861, 2.000601, 2.022382], [2.078028, 5.025268, 3.047714], [3.594431, 3.019645, 3.961361], [1.15164, 2.003115, 13.298964], [2.668043, -0.002508, 12.385317], [2.66921, 3.022158, 11.359985], [1.086325, 1.002311, 10.352604], [9.008325, 9.030761, 9.37398], [2.66921, 2.000601, 8.366599], [1.083643, 0.014955, 7.341267], [1.15164, 3.019645, 6.42762], [2.373036, 0.985242, 5.19449], [3.957436, 9.047829, 14.532093], [5.178831, 7.013427, 15.765223], [5.246828, -0.002508, 16.67887], [3.661261, 8.032471, 17.704202], [2.075346, 6.012623, 0.036377], [5.244146, 9.030761, 1.015001], [3.661261, 7.010914, 2.022382], [3.662428, 0.014955, 3.047714], [5.178831, 8.029957, 3.961361], [2.73604, 7.013427, 13.298964], [4.252443, 5.007804, 12.385317], [4.25361, 8.032471, 11.359985], [2.670725, 6.012623, 10.352604], [1.086325, 4.020448, 9.37398], [4.25361, 7.010914, 8.366599], [2.668043, 5.025268, 7.341267], [2.73604, 8.029957, 6.42762], [3.957436, 5.995555, 5.19449], [5.541836, 4.037517, 14.532093], [6.763231, 2.003115, 15.765223], [6.831228, 5.007804, 16.67887], [5.245661, 3.022158, 17.704202], [3.659746, 1.002311, 0.036377], [6.828546, 4.020448, 1.015001], [5.245661, 2.000601, 2.022382], [5.246828, 5.025268, 3.047714], [6.763231, 3.019645, 3.961361], [4.32044, 2.003115, 13.298964], [5.836843, -0.002508, 12.385317], [5.83801, 3.022158, 11.359985], [4.255125, 1.002311, 10.352604], [2.670725, 9.030761, 9.37398], [5.83801, 2.000601, 8.366599], [4.252443, 0.014955, 7.341267], [4.32044, 3.019645, 6.42762], [5.541836, 0.985242, 5.19449], [7.126236, 9.047829, 14.532093], [8.347631, 7.013427, 15.765223], [8.415628, -0.002508, 16.67887], [6.830061, 8.032471, 17.704202], [5.244146, 6.012623, 0.036377], [8.412946, 9.030761, 1.015001], [6.830061, 7.010914, 2.022382], [6.831228, 0.014955, 3.047714], [8.347631, 8.029957, 3.961361], [5.90484, 7.013427, 13.298964], [7.421243, 5.007804, 12.385317], [7.42241, 8.032471, 11.359985], [5.839525, 6.012623, 10.352604], [4.255125, 4.020448, 9.37398], [7.42241, 7.010914, 8.366599], [5.836843, 5.025268, 7.341267], [5.90484, 8.029957, 6.42762], [7.126236, 5.995555, 5.19449], [8.710636, 4.037517, 14.532093], [0.425631, 2.003115, 15.765223], [0.493628, 5.007804, 16.67887], [8.414461, 3.022158, 17.704202], [6.828546, 1.002311, 0.036377], [0.490946, 4.020448, 1.015001], [8.414461, 2.000601, 2.022382], [8.415628, 5.025268, 3.047714], [0.425631, 3.019645, 3.961361], [7.48924, 2.003115, 13.298964], [9.005643, -0.002508, 12.385317], [9.00681, 3.022158, 11.359985], [7.423925, 1.002311, 10.352604], [5.839525, 9.030761, 9.37398], [9.00681, 2.000601, 8.366599], [7.421243, 0.014955, 7.341267], [7.48924, 3.019645, 6.42762], [8.710636, 0.985242, 5.19449], [0.788636, 9.047829, 14.532093], [2.010031, 7.013427, 15.765223], [2.078028, -0.002508, 16.67887], [0.492461, 8.032471, 17.704202], [8.412946, 6.012623, 0.036377], [2.075346, 9.030761, 1.015001], [0.492461, 7.010914, 2.022382], [0.493628, 0.014955, 3.047714], [2.010031, 8.029957, 3.961361], [9.07364, 7.013427, 13.298964], [1.083643, 5.007804, 12.385317], [1.08481, 8.032471, 11.359985], [9.008325, 6.012623, 10.352604], [7.423925, 4.020448, 9.37398], [1.08481, 7.010914, 8.366599], [9.005643, 5.025268, 7.341267], [9.07364, 8.029957, 6.42762], [0.788636, 5.995555, 5.19449]]}}, {"cell": "Σ5(310) tilt boundary with one Hg", "site": "in place of one W, 0.2 Å from site 2, 14 neighbours at 2.71–3.44 Å and the next at 4.11", "energy_from_the_grain_eV": -1.137, "k_mesh": [4, 3, 2], "energy_eV": -1126308.4003251316, "stress_GPa": [[4.8745, 0.0, 0.1139], [0.0, 3.0629, 0.0], [0.1139, 0.0, -0.5053]], "total_site_moment_bohr_magnetons": 0.0, "start_made_by": "relaxation in the learned potential PET-OMat", "start_angstrom": {"symbols": ["W", "W", "W", "W", "W", "W", "W", "W", "W", "W", "W", "W", "W", "W", "W", "W", "W", "W", "W", "W", "W", "W", "W", "W", "W", "W", "W", "W", "W", "W", "W", "W", "W", "W", "W", "W", "W", "W", "W", "W", "W", "W", "W", "W", "W", "W", "W", "W", "W", "W", "W", "W", "W", "W", "W", "W", "W", "W", "W", "W", "W", "W", "W", "W", "W", "W", "W", "W", "W", "W", "W", "Hg", "W", "W", "W", "W", "W", "W", "W", "W", "W", "W", "W", "W", "W", "W", "W", "W", "W", "W", "W", "W", "W", "W", "W", "W", "W", "W", "W", "W", "W", "W", "W", "W", "W", "W", "W", "W"], "cell": [[9.5064, 0.0, 0.0], [0.0, 10.020625, 0.0], [0.0, 0.0, 18.675206]], "positions": [[2.374177, 4.038324, 14.537868], [3.600602, 2.004224, 15.769747], [3.667743, 5.009761, 16.677294], [2.085272, 3.022617, 17.699869], [0.500587, 1.004907, 0.040754], [3.6647, 4.019676, 1.01197], [2.086897, 2.008129, 2.026142], [2.081546, 5.033103, 3.05079], [3.603029, 3.030247, 3.968403], [1.147753, 2.004224, 13.305991], [2.6637, -0.000143, 12.392349], [2.663082, 3.022617, 11.375867], [1.082023, 1.005115, 10.361517], [9.003754, 9.037168, 9.39055], [2.661457, 2.008129, 8.374388], [1.073773, 0.017687, 7.343236], [1.145325, 3.030247, 6.432128], [2.374177, 0.995823, 5.200265], [3.95781, 9.053376, 14.537172], [5.18165, 7.018085, 15.767519], [5.252532, 0.000736, 16.680637], [3.666833, 8.037615, 17.70409], [2.082876, 6.016398, 0.037325], [5.251, 9.037168, 1.009981], [3.667501, 7.016657, 2.017722], [3.674581, 0.017687, 3.057295], [5.178597, 8.043672, 3.959975], [2.732947, 7.018013, 13.306294], [4.246658, 5.009812, 12.400008], [4.249147, 8.03727, 11.370732], [2.665478, 6.016398, 10.363206], [1.083653, 4.019676, 9.388562], [4.246788, 7.017907, 8.385388], [2.666809, 5.033103, 7.349741], [2.722952, 8.028591, 6.435807], [3.967554, 6.026515, 5.204871], [5.542047, 4.035353, 14.537228], [6.769743, 2.003672, 15.76968], [6.837716, 5.011121, 16.67292], [5.252021, 3.023854, 17.705515], [3.666331, 1.005115, 0.039015], [6.837386, 4.022642, 0.999554], [5.256304, 1.996833, 2.025365], [5.2185, 5.023377, 2.997762], [6.767119, 3.017337, 3.948661], [4.315487, 2.003486, 13.305058], [5.831954, 0.000654, 12.393912], [5.832883, 3.023544, 11.370936], [4.247767, 1.004907, 10.359777], [2.664256, 9.035201, 9.379407], [5.832543, 1.994598, 8.377345], [4.241847, 0.022589, 7.341538], [4.320522, 3.034573, 6.441408], [5.541291, 1.000921, 5.19792], [7.127377, 9.054363, 14.537868], [8.352594, 7.018829, 15.766143], [8.4228, 0.000654, 16.681824], [6.836532, 8.036497, 17.704114], [5.248611, 6.016956, 0.021491], [8.422759, 9.034576, 1.012693], [6.831511, 7.022124, 1.999948], [6.843492, 0.015238, 3.054351], [8.381451, 8.051725, 3.929789], [5.90216, 7.018829, 13.309594], [7.417038, 5.011121, 12.402816], [7.418221, 8.036497, 11.371622], [5.832608, 6.017641, 10.383442], [4.23977, 4.017407, 9.397485], [7.423243, 7.022124, 8.400582], [5.81591, 5.016375, 7.445903], [5.873303, 8.051725, 6.470742], [7.127377, 5.808426, 5.200265], [8.712708, 4.035353, 14.538508], [0.432867, 2.003486, 15.770679], [0.501696, 5.009812, 16.675728], [8.42187, 3.023544, 17.7048], [6.836853, 1.003504, 0.037631], [0.508583, 4.017407, 1.003046], [8.422211, 1.994598, 2.023186], [8.438845, 5.016375, 2.954627], [0.427832, 3.034573, 3.959123], [7.485012, 2.003672, 13.306057], [9.002222, 0.000736, 12.395099], [9.002732, 3.023854, 11.370221], [7.4179, 1.003504, 10.3629], [5.831995, 9.034576, 9.387838], [8.998449, 1.996833, 8.375165], [7.411262, 0.015238, 7.346179], [7.487635, 3.017337, 6.45187], [8.713463, 1.000921, 5.20261], [0.790545, 9.053376, 14.538565], [2.015407, 7.018013, 15.769443], [2.084654, -0.000143, 16.683387], [0.499206, 8.03727, 17.705004], [8.422145, 6.017641, 0.01709], [2.084097, 9.035201, 1.021125], [0.501566, 7.017907, 2.015143], [0.506507, 0.022589, 3.058992], [2.025402, 8.028591, 3.964724], [9.073105, 7.018085, 13.308218], [1.080612, 5.009761, 12.398442], [1.08152, 8.037615, 11.371647], [9.006142, 6.016956, 10.37904], [7.417367, 4.022642, 9.400977], [1.080852, 7.016657, 8.382808], [9.036255, 5.023377, 7.402768], [9.076158, 8.043672, 6.440556], [0.7808, 6.026515, 5.195659]]}, "relaxed_by_dft_angstrom": {"symbols": ["W", "W", "W", "W", "W", "W", "W", "W", "W", "W", "W", "W", "W", "W", "W", "W", "W", "W", "W", "W", "W", "W", "W", "W", "W", "W", "W", "W", "W", "W", "W", "W", "W", "W", "W", "W", "W", "W", "W", "W", "W", "W", "W", "W", "W", "W", "W", "W", "W", "W", "W", "W", "W", "W", "W", "W", "W", "W", "W", "W", "W", "W", "W", "W", "W", "W", "W", "W", "W", "W", "W", "Hg", "W", "W", "W", "W", "W", "W", "W", "W", "W", "W", "W", "W", "W", "W", "W", "W", "W", "W", "W", "W", "W", "W", "W", "W", "W", "W", "W", "W", "W", "W", "W", "W", "W", "W", "W", "W"], "cell": [[9.5064, 0.0, 0.0], [0.0, 10.020625, 0.0], [0.0, 0.0, 18.675206]], "positions": [[2.374177, 4.044622, 14.537868], [3.591403, 2.002981, 15.767959], [3.662405, 5.006906, 16.680832], [2.075702, 3.020787, 17.702786], [0.491964, 1.003055, 0.04013], [3.66, 4.020901, 1.016205], [2.076251, 2.007408, 2.029736], [2.084414, 5.037953, 3.059308], [3.601215, 3.028957, 3.970966], [1.156951, 2.002981, 13.307777], [2.672959, -0.001309, 12.390416], [2.672652, 3.020787, 11.37295], [1.089849, 1.005299, 10.360033], [9.012416, 9.039121, 9.389034], [2.672103, 2.007408, 8.370795], [1.080493, 0.017953, 7.345028], [1.147139, 3.028957, 6.429564], [2.374177, 0.994882, 5.200265], [3.957853, 9.049718, 14.537183], [5.173938, 7.016812, 15.768516], [5.244253, -0.001162, 16.682935], [3.65833, 8.035335, 17.704631], [2.075056, 6.015169, 0.036854], [5.242338, 9.039121, 1.011497], [3.656959, 7.01928, 2.018362], [3.667861, 0.017953, 3.055503], [5.161186, 8.046477, 3.965784], [2.738631, 7.016433, 13.305301], [4.252064, 5.00919, 12.399247], [4.258027, 8.035949, 11.371942], [2.673298, 6.015169, 10.363676], [1.088354, 4.020901, 9.384326], [4.257674, 7.013971, 8.380435], [2.66394, 5.037953, 7.341222], [2.736378, 8.038204, 6.437222], [3.961023, 6.026248, 5.214906], [5.542391, 4.036929, 14.535424], [6.759116, 2.002288, 15.768086], [6.831901, 5.00931, 16.673224], [5.243715, 3.022046, 17.706496], [3.658504, 1.005299, 0.040498], [6.834201, 4.021795, 0.999202], [5.249615, 2.001808, 2.029579], [5.227606, 5.037182, 3.010981], [6.76648, 3.019822, 3.952957], [4.324648, 2.001969, 13.306773], [5.839728, -0.000901, 12.391284], [5.841637, 3.023325, 11.374872], [4.25639, 1.003055, 10.360401], [2.673665, 9.032811, 9.379638], [5.839357, 1.99972, 8.37884], [4.255633, 0.021563, 7.343852], [4.325238, 3.039065, 6.441195], [5.537643, 1.002219, 5.198132], [7.127377, 9.054292, 14.537868], [8.34249, 7.020312, 15.764363], [8.415026, -0.000901, 16.684452], [6.828285, 8.034801, 17.707184], [5.242502, 6.016058, 0.025699], [8.414465, 9.033427, 1.017302], [6.819273, 7.022967, 2.0099], [6.837087, 0.019302, 3.059827], [8.348738, 8.040217, 3.947931], [5.912264, 7.020312, 13.311374], [7.422853, 5.00931, 12.402512], [7.426469, 8.034801, 11.368552], [5.84197, 6.017351, 10.382507], [4.245024, 4.016958, 9.397961], [7.435481, 7.022967, 8.39063], [5.822905, 5.019746, 7.447232], [5.906016, 8.040217, 6.452599], [7.127377, 5.783415, 5.200265], [8.712363, 4.036929, 14.540312], [0.423706, 2.001969, 15.768964], [0.49629, 5.00919, 16.67649], [8.413117, 3.023325, 17.700865], [6.828151, 1.003901, 0.039839], [0.50333, 4.016958, 1.00257], [8.415397, 1.99972, 2.021691], [8.431849, 5.019746, 2.953299], [0.423116, 3.039065, 3.959335], [7.495638, 2.002288, 13.307651], [9.010501, -0.001162, 12.392801], [9.011039, 3.022046, 11.369241], [7.426603, 1.003901, 10.360692], [5.840289, 9.033427, 9.383229], [9.005139, 2.001808, 8.370952], [7.417667, 0.019302, 7.340704], [7.488273, 3.019822, 6.447574], [8.717111, 1.002219, 5.202399], [0.790501, 9.049718, 14.538554], [2.009722, 7.016433, 15.770436], [2.075395, -0.001309, 16.685321], [0.490327, 8.035949, 17.703795], [8.412784, 6.017351, 0.018024], [2.074689, 9.032811, 1.020893], [0.49068, 7.013971, 2.020095], [0.49272, 0.021563, 3.056678], [2.011976, 8.038204, 3.963309], [9.080815, 7.016812, 13.30722], [1.085949, 5.006906, 12.394905], [1.090024, 8.035335, 11.371106], [9.012252, 6.016058, 10.374832], [7.420553, 4.021795, 9.401329], [1.091395, 7.01928, 8.382169], [9.027148, 5.037182, 7.389549], [9.093568, 8.046477, 6.434746], [0.787331, 6.026248, 5.185625]]}}, {"cell": "Σ5(310) tilt boundary with one Hg", "site": "in place of one W, 0.1 Å from site 1, with like sites only 2.57 Å apart, 13 neighbours at 2.62–3.53 Å and the next at 4.04", "energy_from_the_grain_eV": -1.055, "k_mesh": [4, 3, 2], "energy_eV": -1126308.3169987763, "stress_GPa": [[4.9971, 0.0397, -0.2592], [0.0397, 3.0585, 0.1867], [-0.2592, 0.1867, -0.5473]], "total_site_moment_bohr_magnetons": 0.0, "start_made_by": "relaxation in the learned potential PET-OMat", "start_angstrom": {"symbols": ["W", "W", "W", "W", "W", "W", "W", "W", "W", "W", "W", "W", "W", "W", "W", "W", "W", "W", "W", "W", "W", "W", "W", "W", "W", "W", "W", "W", "W", "W", "W", "W", "W", "W", "W", "W", "W", "W", "W", "W", "W", "W", "W", "W", "W", "W", "W", "W", "W", "W", "W", "W", "W", "W", "W", "W", "W", "W", "W", "W", "W", "W", "W", "W", "W", "W", "W", "W", "W", "W", "W", "W", "W", "W", "W", "W", "W", "W", "W", "W", "W", "W", "W", "W", "W", "W", "W", "W", "W", "W", "W", "Hg", "W", "W", "W", "W", "W", "W", "W", "W", "W", "W", "W", "W", "W", "W", "W", "W"], "cell": [[9.5064, 0.0, 0.0], [0.0, 10.020625, 0.0], [0.0, 0.0, 18.675206]], "positions": [[2.372518, 3.980572, 14.556575], [3.617561, 1.983256, 15.780062], [3.72285, 4.951638, 16.704061], [2.096382, 3.011999, 17.715502], [0.509138, 1.007577, 0.04864], [3.679482, 4.016097, 1.028007], [2.091542, 2.002159, 2.033811], [2.090867, 5.028404, 3.044188], [3.605272, 3.023162, 3.969139], [1.119828, 2.005611, 13.291313], [2.645567, 0.0141, 12.377114], [2.651576, 3.031874, 11.355842], [1.070029, 1.006561, 10.348321], [8.990215, 9.034579, 9.368203], [2.656683, 2.00395, 8.368434], [1.072415, 0.017428, 7.340471], [1.140062, 3.022435, 6.435279], [2.376056, 0.99199, 5.203916], [3.968743, 9.107085, 14.511807], [5.220355, 7.014754, 15.802345], [5.269593, -0.010017, 16.697378], [3.728301, 8.051561, 17.785353], [2.099366, 6.022611, 0.021776], [5.270865, 9.032146, 1.040446], [3.677267, 7.003799, 2.043988], [3.674437, 0.016407, 3.061944], [5.190529, 8.029889, 3.968601], [2.694422, 7.012354, 13.192408], [4.225107, 5.021338, 12.39096], [4.230572, 8.035429, 11.356373], [2.652711, 6.011648, 10.336784], [1.069939, 4.023926, 9.37647], [4.241391, 7.014024, 8.369121], [2.656607, 5.026368, 7.340548], [2.728225, 8.032199, 6.432773], [3.96059, 5.997608, 5.203683], [5.54157, 4.046654, 14.53965], [6.779572, 1.999883, 15.772389], [6.855305, 5.008414, 16.682491], [5.275238, 3.009127, 17.719172], [3.676402, 1.007253, 0.053008], [6.849246, 4.017716, 1.02196], [5.261232, 1.999412, 2.035637], [5.259233, 5.024657, 3.060068], [6.7769, 3.024573, 3.966343], [4.293758, 2.008378, 13.302627], [5.817928, 0.004801, 12.389719], [5.819339, 3.028232, 11.364963], [4.239591, 1.005276, 10.354174], [2.655833, 9.035301, 9.368994], [5.82418, 2.005286, 8.370347], [4.242401, 0.018354, 7.342583], [4.309869, 3.024366, 6.435981], [5.54516, 0.994078, 5.203906], [7.122094, 9.047132, 14.536027], [8.376274, 7.01937, 15.780221], [8.433419, -0.00495, 16.689042], [6.860022, 8.027133, 17.716998], [5.268872, 6.004495, 0.053339], [8.42277, 9.034584, 1.039177], [6.847595, 7.0077, 2.031425], [6.844648, 0.018122, 3.07135], [8.360341, 8.02887, 3.967396], [5.872792, 7.020073, 13.309756], [7.398158, 5.017484, 12.397305], [7.397317, 8.036002, 11.358194], [5.821716, 6.015987, 10.35694], [4.239593, 4.024222, 9.378571], [7.408425, 7.013554, 8.367959], [5.82607, 5.028626, 7.346186], [5.89661, 8.032222, 6.433425], [7.128813, 5.996375, 5.200974], [8.716327, 4.037658, 14.540763], [0.448344, 1.980307, 15.771371], [0.496076, 4.971746, 16.695639], [8.431709, 3.01595, 17.713411], [6.847717, 0.994163, 0.050675], [0.509932, 4.018513, 1.024428], [8.430356, 2.000711, 2.033068], [8.430703, 5.025066, 3.057481], [0.439037, 3.022402, 3.967314], [7.467017, 2.011212, 13.297384], [8.978317, 0.006303, 12.364138], [8.984337, 3.029279, 11.357765], [7.403509, 1.008256, 10.348187], [5.825441, 9.036576, 9.371616], [8.992434, 2.004423, 8.367881], [7.410187, 0.017583, 7.343221], [7.477613, 3.023263, 6.434709], [8.713595, 0.991921, 5.201778], [0.763414, 9.206484, 14.489458], [2.084026, 7.029779, 15.748308], [2.101743, -0.026872, 16.695576], [0.486171, 8.051465, 17.76209], [8.435387, 6.006483, 0.047256], [2.092226, 9.031294, 1.039023], [0.508188, 7.006842, 2.038116], [0.506601, 0.016832, 3.060114], [2.020499, 8.028042, 3.968798], [9.026948, 7.032931, 13.284902], [1.058569, 5.010264, 12.389175], [1.064796, 8.034032, 11.350182], [8.988764, 6.015513, 10.350661], [7.406892, 4.02473, 9.378765], [1.071149, 7.012832, 8.366718], [8.993363, 5.027514, 7.344498], [9.065057, 8.030737, 6.431187], [0.792095, 5.992944, 5.202426]]}, "relaxed_by_dft_angstrom": {"symbols": ["W", "W", "W", "W", "W", "W", "W", "W", "W", "W", "W", "W", "W", "W", "W", "W", "W", "W", "W", "W", "W", "W", "W", "W", "W", "W", "W", "W", "W", "W", "W", "W", "W", "W", "W", "W", "W", "W", "W", "W", "W", "W", "W", "W", "W", "W", "W", "W", "W", "W", "W", "W", "W", "W", "W", "W", "W", "W", "W", "W", "W", "W", "W", "W", "W", "W", "W", "W", "W", "W", "W", "W", "W", "W", "W", "W", "W", "W", "W", "W", "W", "W", "W", "W", "W", "W", "W", "W", "W", "W", "W", "Hg", "W", "W", "W", "W", "W", "W", "W", "W", "W", "W", "W", "W", "W", "W", "W", "W"], "cell": [[9.5064, 0.0, 0.0], [0.0, 10.020625, 0.0], [0.0, 0.0, 18.675206]], "positions": [[2.364469, 4.008106, 14.564768], [3.603569, 1.987806, 15.775093], [3.707866, 4.96141, 16.713909], [2.084106, 3.003529, 17.71292], [0.499297, 1.00073, 0.04846], [3.668016, 4.011886, 1.028013], [2.081488, 1.997346, 2.034912], [2.08276, 5.02617, 3.037617], [3.5916, 3.019952, 3.972882], [1.129731, 2.019283, 13.291201], [2.65086, 0.022947, 12.372761], [2.663073, 3.03611, 11.357355], [1.07863, 1.011506, 10.344389], [9.001792, 9.036298, 9.366417], [2.665668, 2.006531, 8.367803], [1.079512, 0.019515, 7.341047], [1.148022, 3.024007, 6.436363], [2.370912, 0.98929, 5.204046], [3.976073, 9.107367, 14.501514], [5.194081, 7.019824, 15.794344], [5.260777, -0.012006, 16.699319], [3.710536, 8.047386, 17.782662], [2.086414, 6.016753, 0.020932], [5.257322, 9.026462, 1.041174], [3.667101, 6.998622, 2.045535], [3.664906, 0.013475, 3.062291], [5.176842, 8.024358, 3.972682], [2.715495, 7.016994, 13.190779], [4.235131, 5.024026, 12.405635], [4.242853, 8.03791, 11.359755], [2.663829, 6.014186, 10.337385], [1.080862, 4.027596, 9.376809], [4.252124, 7.017734, 8.371036], [2.662829, 5.027686, 7.340251], [2.739954, 8.031828, 6.43178], [3.958324, 5.992035, 5.200091], [5.538343, 4.026831, 14.543429], [6.777285, 1.991526, 15.775824], [6.846301, 5.01077, 16.679154], [5.262714, 3.007143, 17.716472], [3.66765, 1.002931, 0.050748], [6.839213, 4.014338, 1.020905], [5.251787, 1.995441, 2.037755], [5.252307, 5.01796, 3.061065], [6.77106, 3.018723, 3.961976], [4.302773, 2.011403, 13.302333], [5.828973, 0.007279, 12.38687], [5.830502, 3.03081, 11.36785], [4.247452, 1.008559, 10.351301], [2.664617, 9.039139, 9.369075], [5.833031, 2.008475, 8.368012], [4.251005, 0.020311, 7.340957], [4.315026, 3.026988, 6.436726], [5.541505, 0.999642, 5.203583], [7.130692, 9.065955, 14.528313], [8.363338, 7.011496, 15.7839], [8.427666, -0.01231, 16.696763], [6.846786, 8.023656, 17.713728], [5.259802, 5.999729, 0.05477], [8.413785, 9.029899, 1.041524], [6.836841, 7.002836, 2.032365], [6.836644, 0.013176, 3.070801], [8.352849, 8.022799, 3.970492], [5.906495, 7.021937, 13.313619], [7.411002, 5.014739, 12.400738], [7.406789, 8.036523, 11.359516], [5.833048, 6.018285, 10.358906], [4.249251, 4.02934, 9.381407], [7.418943, 7.01583, 8.366432], [5.83031, 5.031094, 7.346901], [5.908959, 8.03339, 6.429617], [7.123488, 5.989729, 5.198319], [8.716477, 4.031053, 14.546005], [0.445385, 1.969151, 15.774552], [0.496644, 4.975349, 16.6959], [8.421591, 3.009673, 17.714285], [6.83848, 0.991009, 0.051148], [0.500494, 4.015731, 1.025027], [8.421386, 1.997039, 2.035712], [8.422185, 5.020419, 3.058633], [0.430815, 3.017155, 3.971425], [7.478416, 2.00994, 13.300499], [8.986839, 0.015725, 12.351622], [8.995501, 3.037616, 11.360054], [7.411286, 1.010492, 10.342991], [5.83648, 9.039759, 9.367858], [9.000466, 2.007872, 8.366478], [7.418134, 0.020634, 7.342623], [7.484566, 3.026038, 6.431713], [8.708193, 0.988497, 5.199223], [0.767775, 9.236151, 14.471238], [2.079522, 7.035931, 15.734866], [2.097664, -0.038949, 16.70027], [0.477612, 8.042155, 17.75876], [8.421216, 6.001912, 0.049763], [2.08194, 9.026913, 1.041899], [0.499238, 7.00224, 2.041516], [0.497683, 0.013457, 3.059409], [2.010671, 8.023357, 3.975795], [9.035983, 7.041325, 13.293438], [1.063171, 5.013504, 12.390756], [1.078088, 8.039355, 11.355282], [8.997594, 6.018544, 10.352716], [7.417577, 4.027977, 9.379852], [1.081274, 7.013652, 8.367272], [8.999207, 5.0308, 7.345583], [9.07809, 8.031983, 6.426229], [0.791188, 5.987969, 5.201547]]}}, {"cell": "Σ5(310) tilt boundary with one Hg", "site": "in place of one W, 0.1 Å from site 3, 13 neighbours at 2.73–3.25 Å and the next at 4.04", "energy_from_the_grain_eV": -0.758, "k_mesh": [4, 3, 2], "energy_eV": -1126308.0224647685, "stress_GPa": [[4.8686, -0.0364, 0.0402], [-0.0364, 2.8339, 0.1191], [0.0402, 0.1191, -0.4111]], "total_site_moment_bohr_magnetons": 0.0, "start_made_by": "relaxation in the learned potential PET-OMat", "start_angstrom": {"symbols": ["W", "W", "W", "W", "W", "W", "W", "W", "W", "W", "W", "W", "W", "W", "W", "W", "W", "W", "W", "W", "W", "W", "W", "W", "W", "W", "W", "W", "W", "W", "W", "W", "W", "W", "W", "W", "W", "W", "W", "W", "W", "W", "W", "W", "W", "W", "W", "W", "W", "W", "W", "W", "W", "W", "W", "W", "W", "W", "W", "W", "W", "Hg", "W", "W", "W", "W", "W", "W", "W", "W", "W", "W", "W", "W", "W", "W", "W", "W", "W", "W", "W", "W", "W", "W", "W", "W", "W", "W", "W", "W", "W", "W", "W", "W", "W", "W", "W", "W", "W", "W", "W", "W", "W", "W", "W", "W", "W", "W"], "cell": [[9.5064, 0.0, 0.0], [0.0, 10.020625, 0.0], [0.0, 0.0, 18.675206]], "positions": [[2.373594, 4.042418, 14.534722], [3.596956, 2.009332, 15.764587], [3.665246, 5.015463, 16.676769], [2.08097, 3.027362, 17.70323], [0.497203, 1.007739, 0.028985], [3.657477, 4.030875, 1.009713], [2.083348, 2.003717, 2.02152], [2.082989, 5.022372, 3.048155], [3.602778, 3.012097, 3.962909], [1.150254, 2.005435, 13.300956], [2.666333, 0.00037, 12.392518], [2.667809, 3.024625, 11.368009], [1.082998, 1.003644, 10.361552], [9.007201, 9.031961, 9.380605], [2.663041, 2.002545, 8.383017], [1.08602, 0.01559, 7.353472], [1.157601, 3.026364, 6.431719], [2.382063, 0.977212, 5.201411], [3.958265, 9.049568, 14.536139], [5.183093, 7.021004, 15.769054], [5.249184, 0.004788, 16.672969], [3.663603, 8.038738, 17.705999], [2.078006, 6.024554, 0.031448], [5.230386, 9.025869, 0.998794], [3.657225, 7.009857, 2.021254], [3.667658, 0.014865, 3.043838], [5.096828, 7.973772, 3.986142], [2.734294, 7.015115, 13.301386], [4.250987, 5.010664, 12.391707], [4.253294, 8.034287, 11.367193], [2.669524, 6.014654, 10.36246], [1.08412, 4.022375, 9.3836], [4.253332, 7.013223, 8.374736], [2.660702, 5.029831, 7.365403], [2.739504, 8.025596, 6.428623], [3.952938, 5.963626, 5.211445], [5.543005, 4.042053, 14.533694], [6.767701, 2.007013, 15.770011], [6.833951, 5.013898, 16.675148], [5.247189, 3.032675, 17.693262], [3.661025, 1.007642, 0.030645], [6.831033, 4.03557, 1.007353], [5.225784, 2.037983, 1.988149], [5.253181, 5.019386, 3.05218], [6.773024, 3.016975, 3.942857], [4.319689, 2.004847, 13.30246], [5.835815, 0.000272, 12.391135], [5.837801, 3.024934, 11.368821], [4.25399, 1.003016, 10.362412], [2.666228, 9.027953, 9.388236], [5.835743, 2.00307, 8.383652], [4.246837, 0.01749, 7.363234], [4.306953, 3.024045, 6.443121], [5.503373, 1.01456, 5.325085], [7.126718, 9.051645, 14.534414], [8.350374, 7.020407, 15.767867], [8.419369, 0.004628, 16.669475], [6.83215, 8.039643, 17.702547], [5.247936, 6.013479, 0.034835], [8.435786, 9.021659, 0.983289], [6.822721, 7.024128, 2.028145], [6.868552, 0.067428, 3.167956], [8.373505, 7.961388, 3.98724], [5.903608, 7.015236, 13.30309], [7.419211, 5.011604, 12.390522], [7.421941, 8.034704, 11.366843], [5.839211, 6.014224, 10.361096], [4.254609, 4.022728, 9.386107], [7.424372, 7.011643, 8.374028], [5.835222, 5.024879, 7.355551], [5.909412, 8.020074, 6.433439], [7.133487, 5.976148, 5.199173], [8.711456, 4.043226, 14.533136], [0.429269, 2.010405, 15.763661], [0.497081, 5.015446, 16.677214], [8.419256, 3.033499, 17.689679], [6.832633, 1.004857, 0.038336], [0.498767, 4.029747, 1.007921], [8.450706, 2.050507, 1.977191], [8.42058, 5.025766, 3.047702], [0.431541, 3.014878, 3.956473], [7.488252, 2.005569, 13.30268], [9.003623, 0.000559, 12.39077], [9.0049, 3.024935, 11.36752], [7.422998, 1.003855, 10.357623], [5.838564, 9.029269, 9.384049], [9.004488, 2.005394, 8.377038], [7.421317, 0.013288, 7.352154], [7.483192, 3.024573, 6.433443], [8.786699, 1.023729, 5.283334], [0.788904, 9.052029, 14.535669], [2.013725, 7.018462, 15.761501], [2.081127, 0.0011, 16.680815], [0.498279, 8.036821, 17.700581], [8.414497, 6.013921, 0.033701], [2.075928, 9.0367, 1.018701], [0.49248, 7.007745, 2.022474], [0.481103, 0.014602, 3.051313], [2.005497, 8.034425, 3.960609], [9.072033, 7.015966, 13.302826], [1.081368, 5.011472, 12.390812], [1.083072, 8.034953, 11.366301], [9.006846, 6.014575, 10.359783], [7.423016, 4.020932, 9.382532], [1.085551, 7.013263, 8.374075], [9.004585, 5.023992, 7.351256], [9.078405, 8.023017, 6.427607], [0.80483, 5.978454, 5.204404]]}, "relaxed_by_dft_angstrom": {"symbols": ["W", "W", "W", "W", "W", "W", "W", "W", "W", "W", "W", "W", "W", "W", "W", "W", "W", "W", "W", "W", "W", "W", "W", "W", "W", "W", "W", "W", "W", "W", "W", "W", "W", "W", "W", "W", "W", "W", "W", "W", "W", "W", "W", "W", "W", "W", "W", "W", "W", "W", "W", "W", "W", "W", "W", "W", "W", "W", "W", "W", "W", "Hg", "W", "W", "W", "W", "W", "W", "W", "W", "W", "W", "W", "W", "W", "W", "W", "W", "W", "W", "W", "W", "W", "W", "W", "W", "W", "W", "W", "W", "W", "W", "W", "W", "W", "W", "W", "W", "W", "W", "W", "W", "W", "W", "W", "W", "W", "W"], "cell": [[9.5064, 0.0, 0.0], [0.0, 10.020625, 0.0], [0.0, 0.0, 18.675206]], "positions": [[2.371287, 4.0465, 14.534875], [3.595402, 2.0102, 15.76422], [3.664035, 5.016665, 16.674815], [2.077524, 3.033058, 17.700549], [0.496363, 1.013776, 0.027914], [3.653455, 4.039515, 1.007766], [2.075561, 2.006836, 2.019845], [2.079904, 5.027035, 3.046027], [3.5907, 3.014644, 3.966389], [1.154713, 2.005482, 13.302144], [2.668627, -0.001147, 12.392807], [2.669961, 3.022389, 11.368967], [1.084847, 1.00347, 10.360976], [9.00749, 9.031904, 9.376916], [2.66776, 2.003874, 8.381307], [1.083148, 0.014844, 7.356137], [1.165081, 3.021067, 6.432041], [2.380396, 0.970351, 5.200805], [3.956131, 9.047062, 14.534617], [5.180251, 7.02051, 15.771231], [5.245667, 0.008583, 16.674585], [3.654384, 8.039247, 17.699314], [2.076906, 6.028425, 0.030656], [5.223189, 9.032046, 0.9958], [3.656946, 7.014638, 2.029176], [3.677836, 0.022175, 3.049697], [5.118489, 7.98775, 3.986934], [2.738783, 7.014545, 13.30421], [4.254765, 5.007825, 12.391905], [4.255556, 8.032256, 11.366259], [2.66944, 6.011305, 10.363755], [1.087105, 4.020845, 9.38186], [4.253412, 7.007986, 8.378017], [2.666719, 5.02557, 7.358907], [2.732483, 8.022443, 6.430603], [3.958458, 5.976555, 5.218978], [5.541668, 4.039852, 14.534406], [6.765091, 2.004975, 15.775213], [6.831976, 5.015703, 16.674843], [5.246389, 3.033512, 17.693413], [3.655214, 1.014079, 0.030142], [6.828237, 4.045262, 1.007961], [5.210753, 2.047445, 1.992217], [5.252746, 5.021185, 3.056029], [6.77248, 3.006859, 3.941104], [4.322384, 2.003832, 13.303775], [5.837752, -0.003396, 12.38885], [5.840843, 3.021663, 11.369885], [4.256054, 1.000506, 10.36054], [2.668185, 9.027007, 9.388857], [5.839856, 1.998333, 8.380593], [4.240082, 0.012854, 7.361809], [4.318095, 3.014678, 6.439165], [5.511054, 0.986339, 5.324356], [7.125044, 9.053034, 14.531468], [8.344534, 7.024115, 15.767176], [8.413429, 0.008753, 16.670504], [6.827483, 8.04183, 17.700131], [5.24402, 6.019244, 0.037456], [8.444592, 9.022643, 0.980819], [6.819608, 7.038425, 2.027745], [6.886319, 0.073034, 3.133298], [8.368308, 7.963727, 3.995898], [5.905778, 7.015185, 13.305357], [7.42297, 5.010054, 12.391708], [7.424436, 8.032208, 11.366874], [5.840516, 6.012241, 10.362373], [4.25715, 4.01812, 9.384769], [7.428595, 7.007072, 8.375543], [5.837896, 5.020273, 7.36215], [5.896351, 8.004325, 6.440919], [7.142946, 5.964537, 5.202727], [8.707527, 4.043241, 14.534228], [0.424461, 2.011913, 15.763863], [0.493647, 5.018274, 16.67559], [8.41438, 3.035022, 17.68836], [6.831759, 1.005191, 0.051346], [0.496255, 4.036821, 1.006], [8.441663, 2.062653, 1.977402], [8.417398, 5.031454, 3.047545], [0.428919, 3.019874, 3.960818], [7.491459, 2.00502, 13.302674], [9.005448, -0.000988, 12.38829], [9.006667, 3.022604, 11.368444], [7.424987, 1.001487, 10.355722], [5.84212, 9.027499, 9.380065], [9.005475, 2.003742, 8.374663], [7.413116, 0.004923, 7.339191], [7.47814, 3.025603, 6.432612], [8.803415, 1.004476, 5.281211], [0.787199, 9.055291, 14.532718], [2.006751, 7.019288, 15.760415], [2.078537, 0.006455, 16.681302], [0.495679, 8.03938, 17.696602], [8.410883, 6.017183, 0.032891], [2.077554, 9.041946, 1.021153], [0.493158, 7.010537, 2.025678], [0.479596, 0.01654, 3.05511], [2.00523, 8.028522, 3.960827], [9.07711, 7.017541, 13.305673], [1.083761, 5.008823, 12.39026], [1.085123, 8.033342, 11.366501], [9.008277, 6.013053, 10.359721], [7.426266, 4.017902, 9.383653], [1.088634, 7.008079, 8.376103], [9.007334, 5.019858, 7.351425], [9.079544, 8.021059, 6.428435], [0.804817, 5.97911, 5.210429]]}}, {"cell": "clean Σ5(210) tilt boundary", "k_mesh": [4, 5, 2], "energy_eV": -873348.3189772194, "stress_GPa": [[3.3706, -0.0, -0.0], [-0.0, 5.5311, -0.2072], [-0.0, -0.2072, -0.4242]], "total_site_moment_bohr_magnetons": 0.0, "start_made_by": "relaxation in the learned potential PET-OMat", "start_angstrom": {"symbols": ["W", "W", "W", "W", "W", "W", "W", "W", "W", "W", "W", "W", "W", "W", "W", "W", "W", "W", "W", "W", "W", "W", "W", "W", "W", "W", "W", "W", "W", "W", "W", "W", "W", "W", "W", "W", "W", "W", "W", "W", "W", "W", "W", "W", "W", "W", "W", "W", "W", "W", "W", "W", "W", "W", "W", "W", "W", "W", "W", "W", "W", "W", "W", "W", "W", "W", "W", "W", "W", "W", "W", "W", "W", "W", "W", "W", "W", "W", "W", "W", "W", "W", "W", "W"], "cell": [[9.5064, 0.0, 0.0], [0.0, 7.085652, -0.0], [0.0, 3.306638, 20.520443]], "positions": [[3.970209, 3.600212, 15.519647], [0.779628, 8.123897, 16.835357], [2.358479, 5.814654, 17.08991], [0.761426, 3.705088, 18.057112], [2.355851, 8.637612, 18.879548], [0.770476, 6.485884, 19.421484], [2.352271, 4.395196, 20.117152], [0.767871, 5.997324, 0.43363], [2.354876, 3.906635, 1.129298], [0.771451, 1.754907, 1.671234], [2.345826, 6.687431, 2.49367], [0.774079, 4.577866, 3.460872], [2.364028, 2.268622, 3.715425], [8.723409, 6.792307, 5.031135], [2.373225, 8.440734, 14.781387], [0.788469, 6.260238, 14.281491], [2.377151, 4.167662, 13.43645], [0.790632, 9.103131, 12.713477], [2.374877, 6.957608, 12.073892], [0.790309, 4.85036, 11.343354], [2.374733, 2.725587, 10.60598], [0.790333, 7.666932, 9.944802], [2.374709, 5.542159, 9.207428], [0.790477, 3.434911, 8.47689], [2.375032, 1.289388, 7.837305], [0.792751, 6.224857, 7.114332], [2.372869, 4.132281, 6.269291], [0.788825, 1.951785, 5.769395], [7.139009, 3.600212, 15.519647], [3.948428, 8.123897, 16.835357], [5.527279, 5.814654, 17.08991], [3.930226, 3.705088, 18.057112], [5.524651, 8.637612, 18.879548], [3.939276, 6.485884, 19.421484], [5.521071, 4.395196, 20.117152], [3.936671, 5.997324, 0.43363], [5.523676, 3.906635, 1.129298], [3.940251, 1.754907, 1.671234], [5.514626, 6.687431, 2.49367], [3.942879, 4.577866, 3.460872], [5.532828, 2.268622, 3.715425], [2.385809, 6.792307, 5.031135], [5.542025, 8.440734, 14.781387], [3.957269, 6.260238, 14.281491], [5.545951, 4.167662, 13.43645], [3.959432, 9.103131, 12.713477], [5.543677, 6.957608, 12.073892], [3.959109, 4.85036, 11.343354], [5.543533, 2.725587, 10.60598], [3.959133, 7.666932, 9.944802], [5.543509, 5.542159, 9.207428], [3.959277, 3.434911, 8.47689], [5.543832, 1.289388, 7.837305], [3.961551, 6.224857, 7.114332], [5.541669, 4.132281, 6.269291], [3.957625, 1.951785, 5.769395], [0.801409, 3.600212, 15.519647], [7.117228, 8.123897, 16.835357], [8.696079, 5.814654, 17.08991], [7.099026, 3.705088, 18.057112], [8.693451, 8.637612, 18.879548], [7.108076, 6.485884, 19.421484], [8.689871, 4.395196, 20.117152], [7.105471, 5.997324, 0.43363], [8.692476, 3.906635, 1.129298], [7.109051, 1.754907, 1.671234], [8.683426, 6.687431, 2.49367], [7.111679, 4.577866, 3.460872], [8.701628, 2.268622, 3.715425], [5.554609, 6.792307, 5.031135], [8.710825, 8.440734, 14.781387], [7.126069, 6.260238, 14.281491], [8.714751, 4.167662, 13.43645], [7.128232, 9.103131, 12.713477], [8.712477, 6.957608, 12.073892], [7.127909, 4.85036, 11.343354], [8.712333, 2.725587, 10.60598], [7.127933, 7.666932, 9.944802], [8.712309, 5.542159, 9.207428], [7.128077, 3.434911, 8.47689], [8.712632, 1.289388, 7.837305], [7.130351, 6.224857, 7.114332], [8.710469, 4.132281, 6.269291], [7.126425, 1.951785, 5.769395]]}, "relaxed_by_dft_angstrom": {"symbols": ["W", "W", "W", "W", "W", "W", "W", "W", "W", "W", "W", "W", "W", "W", "W", "W", "W", "W", "W", "W", "W", "W", "W", "W", "W", "W", "W", "W", "W", "W", "W", "W", "W", "W", "W", "W", "W", "W", "W", "W", "W", "W", "W", "W", "W", "W", "W", "W", "W", "W", "W", "W", "W", "W", "W", "W", "W", "W", "W", "W", "W", "W", "W", "W", "W", "W", "W", "W", "W", "W", "W", "W", "W", "W", "W", "W", "W", "W", "W", "W", "W", "W", "W", "W"], "cell": [[9.5064, 0.0, 0.0], [0.0, 7.085652, 0.0], [0.0, 3.306638, 20.520443]], "positions": [[3.996915, 3.588903, 15.539296], [0.775267, 8.171619, 16.817255], [2.34788, 5.810677, 17.122332], [0.736823, 3.701571, 18.064305], [2.341086, 8.6205, 18.886133], [0.757346, 6.487982, 19.422564], [2.335511, 4.38627, 20.125752], [0.751111, 6.006249, 0.42503], [2.341746, 3.904537, 1.128218], [0.756686, 1.772019, 1.664649], [2.321223, 6.690948, 2.486477], [0.76348, 4.581842, 3.42845], [2.359667, 2.2209, 3.733527], [8.750115, 6.803617, 5.011486], [2.380183, 8.383916, 14.762069], [0.794782, 6.221426, 14.262288], [2.389247, 4.145923, 13.441897], [0.799712, 9.100869, 12.711982], [2.382005, 6.95183, 12.055969], [0.797826, 4.84338, 11.342468], [2.383155, 2.723658, 10.603787], [0.798755, 7.668861, 9.946995], [2.382226, 5.549139, 9.208314], [0.797605, 3.440689, 8.494813], [2.384112, 1.29165, 7.8388], [0.804847, 6.246596, 7.108885], [2.379182, 4.171093, 6.288494], [0.795783, 2.008603, 5.788713], [7.165715, 3.588903, 15.539296], [3.944067, 8.171619, 16.817255], [5.51668, 5.810677, 17.122332], [3.905623, 3.701571, 18.064305], [5.509886, 8.6205, 18.886133], [3.926146, 6.487982, 19.422564], [5.504311, 4.38627, 20.125752], [3.919911, 6.006249, 0.42503], [5.510546, 3.904537, 1.128218], [3.925486, 1.772019, 1.664649], [5.490023, 6.690948, 2.486477], [3.93228, 4.581842, 3.42845], [5.528467, 2.2209, 3.733527], [2.412515, 6.803617, 5.011486], [5.548983, 8.383916, 14.762069], [3.963582, 6.221426, 14.262288], [5.558047, 4.145923, 13.441897], [3.968512, 9.100869, 12.711982], [5.550805, 6.95183, 12.055969], [3.966626, 4.84338, 11.342468], [5.551955, 2.723658, 10.603787], [3.967555, 7.668861, 9.946995], [5.551026, 5.549139, 9.208314], [3.966405, 3.440689, 8.494813], [5.552912, 1.29165, 7.8388], [3.973647, 6.246596, 7.108885], [5.547982, 4.171093, 6.288494], [3.964583, 2.008603, 5.788713], [0.828115, 3.588903, 15.539296], [7.112867, 8.171619, 16.817255], [8.68548, 5.810677, 17.122332], [7.074423, 3.701571, 18.064305], [8.678686, 8.6205, 18.886133], [7.094946, 6.487982, 19.422564], [8.673111, 4.38627, 20.125752], [7.088711, 6.006249, 0.42503], [8.679346, 3.904537, 1.128218], [7.094286, 1.772019, 1.664649], [8.658823, 6.690948, 2.486477], [7.10108, 4.581842, 3.42845], [8.697267, 2.2209, 3.733527], [5.581315, 6.803617, 5.011486], [8.717783, 8.383916, 14.762069], [7.132382, 6.221426, 14.262288], [8.726847, 4.145923, 13.441897], [7.137312, 9.100869, 12.711982], [8.719605, 6.95183, 12.055969], [7.135426, 4.84338, 11.342468], [8.720755, 2.723658, 10.603787], [7.136355, 7.668861, 9.946995], [8.719826, 5.549139, 9.208314], [7.135205, 3.440689, 8.494813], [8.721712, 1.29165, 7.8388], [7.142447, 6.246596, 7.108885], [8.716782, 4.171093, 6.288494], [7.133383, 2.008603, 5.788713]]}}, {"cell": "Σ5(210) tilt boundary with one Hg", "site": "in place of one W, 0.1 Å from site 4, 12 neighbours at 2.63–3.34 Å and the next at 3.98", "energy_from_the_grain_eV": -2.118, "k_mesh": [4, 5, 2], "energy_eV": -876777.9899187706, "stress_GPa": [[3.1015, -0.0661, -0.4854], [-0.0661, 4.3547, 0.5428], [-0.4854, 0.5428, -2.2265]], "total_site_moment_bohr_magnetons": 0.0, "start_made_by": "relaxation in the learned potential PET-OMat", "start_angstrom": {"symbols": ["W", "W", "W", "Hg", "W", "W", "W", "W", "W", "W", "W", "W", "W", "W", "W", "W", "W", "W", "W", "W", "W", "W", "W", "W", "W", "W", "W", "W", "W", "W", "W", "W", "W", "W", "W", "W", "W", "W", "W", "W", "W", "W", "W", "W", "W", "W", "W", "W", "W", "W", "W", "W", "W", "W", "W", "W", "W", "W", "W", "W", "W", "W", "W", "W", "W", "W", "W", "W", "W", "W", "W", "W", "W", "W", "W", "W", "W", "W", "W", "W", "W", "W", "W", "W"], "cell": [[9.5064, 0.0, 0.0], [0.0, 7.085652, 0.0], [0.0, 3.306638, 20.520443]], "positions": [[4.006115, 3.59332, 15.571634], [0.780647, 7.96474, 16.841463], [2.401345, 5.715591, 16.490623], [0.760333, 3.743572, 18.042802], [2.36175, 8.52232, 18.924474], [0.771851, 6.412354, 19.491711], [2.373212, 4.324351, 20.216292], [0.768207, 5.942183, 0.461385], [2.353831, 3.84653, 1.167565], [0.770218, 1.713422, 1.71928], [2.348457, 6.644862, 2.520088], [0.774393, 4.553541, 3.457969], [2.365903, 2.198023, 3.766131], [8.73499, 6.810524, 5.035177], [2.376611, 8.453197, 14.780382], [0.791351, 6.309241, 14.200512], [2.386065, 4.220594, 13.470205], [0.794126, 9.164393, 12.711235], [2.379242, 7.025923, 12.04753], [0.792556, 4.905812, 11.351141], [2.37832, 2.789053, 10.617439], [0.793465, 7.72958, 9.946907], [2.377019, 5.601368, 9.22128], [0.792169, 3.491777, 8.505963], [2.378382, 1.337201, 7.857307], [0.797148, 6.286215, 7.128334], [2.376149, 4.203485, 6.298469], [0.792004, 2.036222, 5.817723], [7.123854, 3.59332, 15.571634], [3.938867, 8.099881, 16.834642], [5.527593, 5.713371, 17.237443], [3.938827, 3.615937, 18.135577], [5.523418, 8.548093, 18.90466], [3.930983, 6.404306, 19.439289], [5.521407, 4.312682, 20.172259], [3.940029, 5.93139, 0.456054], [5.525051, 3.845541, 1.149013], [3.94631, 1.720909, 1.708981], [5.513533, 6.644298, 2.510734], [3.944078, 4.548995, 3.467436], [5.533847, 2.207814, 3.768991], [2.394979, 6.810524, 5.035177], [5.545204, 8.4463, 14.783733], [3.966715, 6.300624, 14.230757], [5.550348, 4.21908, 13.456621], [3.962237, 9.170646, 12.721233], [5.545369, 7.026269, 12.046689], [3.963527, 4.906544, 11.347317], [5.546665, 2.788807, 10.614896], [3.963426, 7.730909, 9.952801], [5.545756, 5.599883, 9.222263], [3.960744, 3.490903, 8.504661], [5.547326, 1.336673, 7.857002], [3.966058, 6.288299, 7.128573], [5.544551, 4.205192, 6.299148], [3.961716, 2.035494, 5.816133], [0.811785, 3.531128, 15.427336], [7.128827, 8.099881, 16.834642], [8.65384, 5.715591, 16.490623], [7.088238, 3.615937, 18.135577], [8.685085, 8.52232, 18.924474], [7.119118, 6.404306, 19.439289], [8.669601, 4.324351, 20.216292], [7.102784, 5.93139, 0.456054], [8.69627, 3.84653, 1.167565], [7.100525, 1.720909, 1.708981], [8.678608, 6.644862, 2.520088], [7.111107, 4.548995, 3.467436], [8.701791, 2.198023, 3.766131], [5.564985, 6.810932, 5.03137], [8.713796, 8.453197, 14.780382], [7.122386, 6.300624, 14.230757], [8.71463, 4.220594, 13.470205], [7.132414, 9.170646, 12.721233], [8.711495, 7.025923, 12.04753], [7.127984, 4.906544, 11.347317], [8.715009, 2.789053, 10.617439], [7.129903, 7.730909, 9.952801], [8.714493, 5.601368, 9.22128], [7.129993, 3.490903, 8.504661], [8.71627, 1.337201, 7.857307], [7.134637, 6.288299, 7.128573], [8.712952, 4.203485, 6.298469], [7.128691, 2.035494, 5.816133]]}, "relaxed_by_dft_angstrom": {"symbols": ["W", "W", "W", "Hg", "W", "W", "W", "W", "W", "W", "W", "W", "W", "W", "W", "W", "W", "W", "W", "W", "W", "W", "W", "W", "W", "W", "W", "W", "W", "W", "W", "W", "W", "W", "W", "W", "W", "W", "W", "W", "W", "W", "W", "W", "W", "W", "W", "W", "W", "W", "W", "W", "W", "W", "W", "W", "W", "W", "W", "W", "W", "W", "W", "W", "W", "W", "W", "W", "W", "W", "W", "W", "W", "W", "W", "W", "W", "W", "W", "W", "W", "W", "W", "W"], "cell": [[9.5064, 0.0, 0.0], [0.0, 7.085652, 0.0], [0.0, 3.306638, 20.520443]], "positions": [[4.024911, 3.57581, 15.568839], [0.774011, 7.85188, 16.862327], [2.420926, 5.663391, 16.393268], [0.737613, 3.747795, 18.039829], [2.327368, 8.530765, 18.924513], [0.732362, 6.409398, 19.533645], [2.331905, 4.328496, 20.220092], [0.718816, 5.947688, 0.457206], [2.308706, 3.8399, 1.17154], [0.72553, 1.692859, 1.738635], [2.263847, 6.637305, 2.520286], [0.746513, 4.540436, 3.44605], [2.353542, 2.200598, 3.771901], [8.835252, 6.824948, 5.019856], [2.377394, 8.483767, 14.779842], [0.801267, 6.321961, 14.200482], [2.389795, 4.223808, 13.462112], [0.809582, 9.158771, 12.700509], [2.397762, 7.028284, 12.049396], [0.814898, 4.91407, 11.346412], [2.402403, 2.794401, 10.615589], [0.81878, 7.734398, 9.942489], [2.402042, 5.609324, 9.216216], [0.81809, 3.501266, 8.505679], [2.409293, 1.346936, 7.857367], [0.843385, 6.296148, 7.128503], [2.399132, 4.214187, 6.2976], [0.816371, 2.051066, 5.821047], [7.138087, 3.578578, 15.549379], [3.914602, 8.092676, 16.85524], [5.506758, 5.714696, 17.239132], [3.914714, 3.603841, 18.154334], [5.487118, 8.545237, 18.915593], [3.89573, 6.40265, 19.449981], [5.477464, 4.31186, 20.1846], [3.892589, 5.926307, 0.470216], [5.482905, 3.845904, 1.159333], [3.902214, 1.710993, 1.71883], [5.43093, 6.639248, 2.524394], [3.9174, 4.532042, 3.482875], [5.520041, 2.217916, 3.775489], [2.49312, 6.816562, 5.025939], [5.552834, 8.470758, 14.795959], [3.972647, 6.328652, 14.238139], [5.563689, 4.231407, 13.455538], [3.980633, 9.170515, 12.723204], [5.5646, 7.028621, 12.052663], [3.988317, 4.915327, 11.348287], [5.569531, 2.794801, 10.618882], [3.989135, 7.737154, 9.952934], [5.570167, 5.605931, 9.218181], [3.987728, 3.501204, 8.501226], [5.57957, 1.346156, 7.858453], [4.012442, 6.299604, 7.130928], [5.56593, 4.216509, 6.29306], [3.988341, 2.043416, 5.816432], [0.815689, 3.481839, 15.424459], [7.126332, 8.072252, 16.855125], [8.652072, 5.683278, 16.41304], [7.015601, 3.591624, 18.135394], [8.65871, 8.527923, 18.915276], [7.082184, 6.39526, 19.443083], [8.623537, 4.325594, 20.203779], [7.053893, 5.924774, 0.462283], [8.655142, 3.838897, 1.165841], [7.058684, 1.707406, 1.71459], [8.599243, 6.636799, 2.515677], [7.083204, 4.533571, 3.472762], [8.681781, 2.207136, 3.770224], [5.663097, 6.819148, 5.028871], [8.730032, 8.483864, 14.78708], [7.138039, 6.330424, 14.235834], [8.737956, 4.224929, 13.461031], [7.146638, 9.168226, 12.721468], [8.733345, 7.028814, 12.049491], [7.14666, 4.915141, 11.348871], [8.737015, 2.794744, 10.615664], [7.154358, 7.736357, 9.952036], [8.73842, 5.610305, 9.216188], [7.15559, 3.502134, 8.501949], [8.748348, 1.347437, 7.857983], [7.183088, 6.300327, 7.128555], [8.73285, 4.217349, 6.299938], [7.153255, 2.047702, 5.817738]]}}, {"cell": "Σ5(210) tilt boundary with one Hg", "site": "in place of one W, 0.1 Å from site 1, 12 neighbours at 2.62–3.32 Å and the next at 3.98", "energy_from_the_grain_eV": -2.106, "k_mesh": [4, 5, 2], "energy_eV": -876777.995684615, "stress_GPa": [[2.8721, 0.0144, -0.1929], [0.0144, 4.9768, -0.1695], [-0.1929, -0.1695, -1.6663]], "total_site_moment_bohr_magnetons": 0.0, "start_made_by": "relaxation in the learned potential PET-OMat", "start_angstrom": {"symbols": ["W", "W", "W", "W", "W", "W", "W", "W", "W", "W", "W", "W", "W", "W", "W", "W", "W", "W", "W", "W", "W", "W", "W", "W", "W", "W", "W", "W", "Hg", "W", "W", "W", "W", "W", "W", "W", "W", "W", "W", "W", "W", "W", "W", "W", "W", "W", "W", "W", "W", "W", "W", "W", "W", "W", "W", "W", "W", "W", "W", "W", "W", "W", "W", "W", "W", "W", "W", "W", "W", "W", "W", "W", "W", "W", "W", "W", "W", "W", "W", "W", "W", "W", "W", "W"], "cell": [[9.5064, 0.0, 0.0], [0.0, 7.085652, 0.0], [0.0, 3.306638, 20.520443]], "positions": [[3.911812, 3.571117, 15.51677], [0.770245, 8.1723, 16.821253], [2.358793, 5.790801, 17.134364], [0.758282, 3.704501, 18.072236], [2.354618, 8.623217, 18.889093], [0.77378, 6.492279, 19.436188], [2.352607, 4.389394, 20.139597], [0.7697, 6.008685, 0.434907], [2.356251, 3.910509, 1.141906], [0.777254, 1.778923, 1.68442], [2.344733, 6.698301, 2.493145], [0.775546, 4.59497, 3.446509], [2.365047, 2.233424, 3.743961], [8.727683, 6.813136, 5.017552], [2.376404, 8.362377, 14.760826], [0.784055, 6.213831, 14.2591], [2.381548, 4.142277, 13.416824], [0.795086, 9.094313, 12.702614], [2.376569, 6.950159, 12.049073], [0.797915, 4.845805, 11.325742], [2.377865, 2.719499, 10.598107], [0.794418, 7.667398, 9.935988], [2.376956, 5.548875, 9.196042], [0.792605, 3.441495, 8.489794], [2.378526, 1.291323, 7.837052], [0.797217, 6.244823, 7.101985], [2.375751, 4.172984, 6.28728], [0.791792, 2.008486, 5.793768], [7.149385, 3.686142, 15.629015], [3.959849, 8.1723, 16.821253], [5.516606, 5.837023, 17.18644], [3.931184, 3.704501, 18.072236], [5.522848, 8.619003, 18.900252], [3.938722, 6.492279, 19.436188], [5.518599, 4.385652, 20.161554], [3.935514, 6.008685, 0.434907], [5.522129, 3.907965, 1.148208], [3.931982, 1.778923, 1.68442], [5.506914, 6.698884, 2.496608], [3.94204, 4.59497, 3.446509], [5.529719, 2.234174, 3.74637], [2.396185, 6.815248, 5.013792], [5.542481, 8.370802, 14.749022], [3.967447, 6.213831, 14.2591], [5.530546, 4.149041, 13.400727], [3.961966, 9.094313, 12.702614], [5.546566, 6.953422, 12.040507], [3.955997, 4.845805, 11.325742], [5.545018, 2.722276, 10.592365], [3.961311, 7.667398, 9.935988], [5.54611, 5.548813, 9.2029], [3.960533, 3.441495, 8.489794], [5.547227, 1.290792, 7.835802], [3.965879, 6.244823, 7.101985], [5.544547, 4.173737, 6.289145], [3.961016, 2.008486, 5.793768], [0.880558, 3.571117, 15.51677], [7.118247, 8.064936, 16.821251], [8.70738, 5.837023, 17.18644], [7.097933, 3.661949, 18.245235], [8.692788, 8.619003, 18.900252], [7.109451, 6.495098, 19.46874], [8.693015, 4.385652, 20.161554], [7.105807, 6.000732, 0.459988], [8.696773, 3.907965, 1.148208], [7.107818, 1.774814, 1.69625], [8.688951, 6.698884, 2.496608], [7.111993, 4.58961, 3.458617], [8.706775, 2.234174, 3.74637], [5.571087, 6.813136, 5.017552], [8.716727, 8.370802, 14.749022], [7.128951, 6.226835, 14.195449], [8.738949, 4.149041, 13.400727], [7.131726, 9.108587, 12.704875], [8.712972, 6.953422, 12.040507], [7.130156, 4.838085, 11.323727], [8.717112, 2.722276, 10.592365], [7.131065, 7.672124, 9.944275], [8.714202, 5.548813, 9.2029], [7.129769, 3.439616, 8.488677], [8.716224, 1.290792, 7.835802], [7.134748, 6.246869, 7.108735], [8.713355, 4.173737, 6.289145], [7.129604, 2.010396, 5.791385]]}, "relaxed_by_dft_angstrom": {"symbols": ["W", "W", "W", "W", "W", "W", "W", "W", "W", "W", "W", "W", "W", "W", "W", "W", "W", "W", "W", "W", "W", "W", "W", "W", "W", "W", "W", "W", "Hg", "W", "W", "W", "W", "W", "W", "W", "W", "W", "W", "W", "W", "W", "W", "W", "W", "W", "W", "W", "W", "W", "W", "W", "W", "W", "W", "W", "W", "W", "W", "W", "W", "W", "W", "W", "W", "W", "W", "W", "W", "W", "W", "W", "W", "W", "W", "W", "W", "W", "W", "W", "W", "W", "W", "W"], "cell": [[9.5064, 0.0, 0.0], [0.0, 7.085652, 0.0], [0.0, 3.306638, 20.520443]], "positions": [[3.881382, 3.563217, 15.500636], [0.755993, 8.143082, 16.826289], [2.35297, 5.7924, 17.140739], [0.749097, 3.684426, 18.075459], [2.346648, 8.615281, 18.887983], [0.764434, 6.482066, 19.436333], [2.341171, 4.375488, 20.141538], [0.756915, 5.990942, 0.43535], [2.344457, 3.895111, 1.142487], [0.764992, 1.757896, 1.681457], [2.31761, 6.679557, 2.503145], [0.767386, 4.57054, 3.440199], [2.362316, 2.224219, 3.739993], [8.782422, 6.815081, 5.013277], [2.379094, 8.383261, 14.758744], [0.788266, 6.225149, 14.268103], [2.383505, 4.159105, 13.398604], [0.802648, 9.105231, 12.70528], [2.382172, 6.971235, 12.046752], [0.799231, 4.861316, 11.328586], [2.383992, 2.733999, 10.59441], [0.800494, 7.682285, 9.937246], [2.383997, 5.56505, 9.197993], [0.800122, 3.458668, 8.489231], [2.388198, 1.305848, 7.842659], [0.813072, 6.259713, 7.110252], [2.383572, 4.181604, 6.29136], [0.802556, 2.021256, 5.798759], [7.133309, 3.671783, 15.602843], [3.967699, 8.149789, 16.826441], [5.506908, 5.820018, 17.176447], [3.921855, 3.686134, 18.06215], [5.52071, 8.610067, 18.903893], [3.928188, 6.481603, 19.432781], [5.513382, 4.377095, 20.145264], [3.920183, 5.992622, 0.432673], [5.508792, 3.890645, 1.148276], [3.920283, 1.758718, 1.680532], [5.484656, 6.67948, 2.497451], [3.934356, 4.571569, 3.43966], [5.526382, 2.2197, 3.748959], [2.423717, 6.818002, 5.019953], [5.542312, 8.412937, 14.759192], [3.967737, 6.227489, 14.263105], [5.529052, 4.169713, 13.393597], [3.961391, 9.104341, 12.701661], [5.556221, 6.970395, 12.050902], [3.966781, 4.861273, 11.326931], [5.554057, 2.736133, 10.59333], [3.969499, 7.68169, 9.935294], [5.556008, 5.565363, 9.202594], [3.969577, 3.458554, 8.488244], [5.55764, 1.305443, 7.836952], [3.97942, 6.258959, 7.107743], [5.553274, 4.185489, 6.283589], [3.968198, 2.020202, 5.798234], [0.924234, 3.561727, 15.516863], [7.115218, 7.995487, 16.830334], [8.700559, 5.822322, 17.178237], [7.094466, 3.617973, 18.226924], [8.679786, 8.608137, 18.902062], [7.099732, 6.472591, 19.471463], [8.674999, 4.375388, 20.147218], [7.091718, 5.982099, 0.469651], [8.685384, 3.889314, 1.148073], [7.095789, 1.758367, 1.698289], [8.654717, 6.677337, 2.499297], [7.104179, 4.566551, 3.469197], [8.705093, 2.219104, 3.748876], [5.5814, 6.817024, 5.013455], [8.716961, 8.415373, 14.76142], [7.133492, 6.24831, 14.201386], [8.745992, 4.168836, 13.40437], [7.135221, 9.125675, 12.712746], [8.71552, 6.970075, 12.053172], [7.137463, 4.854717, 11.323548], [8.721535, 2.736813, 10.595562], [7.138394, 7.686211, 9.946981], [8.719558, 5.565686, 9.203671], [7.138376, 3.455142, 8.484569], [8.725888, 1.305942, 7.837359], [7.149607, 6.262513, 7.103363], [8.720961, 4.186224, 6.283278], [7.138973, 2.0183, 5.79181]]}}, {"cell": "Σ5(210) tilt boundary with one Hg", "site": "in place of one W, 0.4 Å from site 10, with like sites only 2.83 Å apart, 14 neighbours at 2.78–3.52 Å and the next at 4.19", "energy_from_the_grain_eV": -1.933, "k_mesh": [4, 5, 2], "energy_eV": -876777.8308137576, "stress_GPa": [[3.4278, -0.0702, -0.7299], [-0.0702, 3.8037, 0.4835], [-0.7299, 0.4835, -1.3409]], "total_site_moment_bohr_magnetons": 0.0, "start_made_by": "relaxation in the learned potential PET-OMat", "start_angstrom": {"symbols": ["W", "W", "W", "W", "W", "Hg", "W", "W", "W", "W", "W", "W", "W", "W", "W", "W", "W", "W", "W", "W", "W", "W", "W", "W", "W", "W", "W", "W", "W", "W", "W", "W", "W", "W", "W", "W", "W", "W", "W", "W", "W", "W", "W", "W", "W", "W", "W", "W", "W", "W", "W", "W", "W", "W", "W", "W", "W", "W", "W", "W", "W", "W", "W", "W", "W", "W", "W", "W", "W", "W", "W", "W", "W", "W", "W", "W", "W", "W", "W", "W", "W", "W", "W", "W"], "cell": [[9.5064, 0.0, 0.0], [0.0, 7.085652, 0.0], [0.0, 3.306638, 20.520443]], "positions": [[4.008695, 3.558759, 15.570299], [0.780647, 8.126374, 16.818917], [2.396539, 5.618316, 16.482329], [0.760333, 3.591111, 18.141699], [2.365244, 8.607237, 18.928987], [0.771851, 6.308835, 19.056309], [2.378256, 4.316619, 20.195076], [0.768207, 5.96951, 0.486045], [2.346403, 3.88188, 1.156439], [0.770218, 1.75857, 1.688883], [2.360665, 6.667676, 2.527639], [0.774393, 4.573368, 3.477964], [2.36541, 2.215727, 3.758145], [8.74788, 6.816369, 5.042083], [2.374866, 8.433277, 14.780521], [0.791351, 6.282417, 14.218945], [2.386934, 4.199663, 13.479632], [0.794126, 9.156183, 12.728604], [2.379872, 7.008619, 12.055737], [0.792556, 4.890223, 11.366917], [2.378031, 2.773884, 10.623181], [0.793465, 7.718268, 9.958295], [2.376786, 5.589788, 9.229097], [0.792169, 3.481725, 8.512937], [2.37864, 1.330159, 7.859423], [0.797148, 6.282528, 7.140855], [2.376569, 4.19984, 6.303449], [0.792004, 2.037809, 5.813791], [7.121275, 3.558759, 15.570299], [3.916629, 8.084429, 16.856197], [5.527593, 5.757989, 17.213368], [3.925196, 3.66675, 18.115619], [5.523418, 8.58514, 18.899164], [3.93396, 6.451801, 19.467157], [5.521407, 4.350095, 20.161327], [3.945256, 5.96965, 0.452751], [5.525051, 3.869882, 1.152662], [3.940279, 1.745714, 1.699011], [5.513533, 6.668165, 2.509049], [3.945393, 4.56767, 3.461902], [5.533847, 2.220675, 3.759476], [2.382091, 6.816369, 5.042083], [5.545204, 8.410895, 14.800622], [3.967326, 6.273257, 14.243148], [5.550348, 4.194208, 13.461983], [3.966154, 9.148191, 12.728016], [5.545369, 7.0056, 12.054375], [3.959641, 4.888736, 11.359251], [5.546665, 2.772881, 10.622991], [3.963319, 7.715743, 9.957734], [5.545756, 5.58798, 9.226274], [3.96077, 3.480485, 8.511509], [5.547326, 1.329438, 7.858482], [3.965835, 6.281305, 7.131734], [5.544551, 4.200905, 6.302951], [3.959682, 2.033092, 5.813079], [0.811785, 3.55273, 15.569429], [7.151065, 8.084429, 16.856197], [8.658648, 5.618316, 16.482329], [7.10187, 3.66675, 18.115619], [8.681592, 8.607237, 18.928987], [7.116143, 6.451801, 19.467157], [8.664558, 4.316619, 20.195076], [7.097558, 5.96965, 0.452751], [8.7037, 3.88188, 1.156439], [7.106558, 1.745714, 1.699011], [8.666401, 6.667676, 2.527639], [7.109794, 4.56767, 3.461902], [8.702285, 2.215727, 3.758145], [5.564985, 6.818703, 5.034149], [8.715542, 8.433277, 14.780521], [7.121776, 6.273257, 14.243148], [8.713763, 4.199663, 13.479632], [7.128498, 9.148191, 12.728016], [8.710866, 7.008619, 12.055737], [7.131872, 4.888736, 11.359251], [8.7153, 2.773884, 10.623181], [7.130011, 7.715743, 9.957734], [8.714726, 5.589788, 9.229097], [7.129968, 3.480485, 8.511509], [8.716012, 1.330159, 7.859423], [7.134862, 6.281305, 7.131734], [8.712534, 4.19984, 6.303449], [7.130726, 2.033092, 5.813079]]}, "relaxed_by_dft_angstrom": {"symbols": ["W", "W", "W", "W", "W", "Hg", "W", "W", "W", "W", "W", "W", "W", "W", "W", "W", "W", "W", "W", "W", "W", "W", "W", "W", "W", "W", "W", "W", "W", "W", "W", "W", "W", "W", "W", "W", "W", "W", "W", "W", "W", "W", "W", "W", "W", "W", "W", "W", "W", "W", "W", "W", "W", "W", "W", "W", "W", "W", "W", "W", "W", "W", "W", "W", "W", "W", "W", "W", "W", "W", "W", "W", "W", "W", "W", "W", "W", "W", "W", "W", "W", "W", "W", "W"], "cell": [[9.5064, 0.0, 0.0], [0.0, 7.085652, 0.0], [0.0, 3.306638, 20.520443]], "positions": [[4.030566, 3.554369, 15.564547], [0.761176, 8.057806, 16.837734], [2.415978, 5.612161, 16.409059], [0.678166, 3.573143, 18.144591], [2.299289, 8.603874, 18.920201], [0.700788, 6.300395, 19.099577], [2.29913, 4.302566, 20.184665], [0.674033, 5.947371, 0.486106], [2.261998, 3.869331, 1.148812], [0.686369, 1.750567, 1.669414], [2.196421, 6.664154, 2.531877], [0.730808, 4.545105, 3.473901], [2.336331, 2.21603, 3.761371], [8.910744, 6.804429, 5.01927], [2.39327, 8.475129, 14.787409], [0.813768, 6.315193, 14.228234], [2.412397, 4.211655, 13.464353], [0.827815, 9.15934, 12.728108], [2.417527, 7.021223, 12.061639], [0.835757, 4.904901, 11.361141], [2.422822, 2.784273, 10.622351], [0.841812, 7.728435, 9.957132], [2.423973, 5.600707, 9.227235], [0.841166, 3.493458, 8.512397], [2.43775, 1.340618, 7.861682], [0.87916, 6.294303, 7.139383], [2.416821, 4.211902, 6.300555], [0.838445, 2.040736, 5.817182], [7.184111, 3.553513, 15.547759], [3.902271, 8.084267, 16.880358], [5.492225, 5.737558, 17.232897], [3.857546, 3.651923, 18.127375], [5.456957, 8.571291, 18.913813], [3.865595, 6.431608, 19.466074], [5.439077, 4.336618, 20.170846], [3.853689, 5.948455, 0.468741], [5.442467, 3.856451, 1.163107], [3.85661, 1.721977, 1.707083], [5.362651, 6.652393, 2.523364], [3.895547, 4.538694, 3.476598], [5.505801, 2.219608, 3.76123], [2.558898, 6.810238, 5.027643], [5.565386, 8.452667, 14.814207], [3.987229, 6.316333, 14.249356], [5.583026, 4.21994, 13.47674], [3.998906, 9.158437, 12.732084], [5.582959, 7.01737, 12.066102], [4.00346, 4.904137, 11.360442], [5.590627, 2.787033, 10.628829], [4.012041, 7.727559, 9.960156], [5.591566, 5.599269, 9.222228], [4.010553, 3.493649, 8.508406], [5.6066, 1.342295, 7.858792], [4.048691, 6.294346, 7.136106], [5.585626, 4.215308, 6.299816], [4.006023, 2.039111, 5.815998], [0.841001, 3.536006, 15.558931], [7.117254, 8.054871, 16.882002], [8.663253, 5.613178, 16.420021], [6.995635, 3.638337, 18.116037], [8.62106, 8.599715, 18.917013], [7.043641, 6.421012, 19.458473], [8.578259, 4.300142, 20.179902], [7.003283, 5.946011, 0.466224], [8.612145, 3.866616, 1.147192], [7.023783, 1.720321, 1.705574], [8.519861, 6.649355, 2.530497], [7.066573, 4.536694, 3.472897], [8.68985, 2.206698, 3.759009], [5.734547, 6.818858, 5.016028], [8.73686, 8.474293, 14.78973], [7.150691, 6.313212, 14.25052], [8.751606, 4.213249, 13.460119], [7.163645, 9.156407, 12.728122], [8.750165, 7.021668, 12.059585], [7.171963, 4.904576, 11.361524], [8.759592, 2.784544, 10.6208], [7.177599, 7.726266, 9.957921], [8.760203, 5.601162, 9.224506], [7.177861, 3.493634, 8.509285], [8.775103, 1.340051, 7.85991], [7.215933, 6.294294, 7.13442], [8.756001, 4.212093, 6.299284], [7.177746, 2.042994, 5.813151]]}}], "run_times": ["r²SCAN equation of state in the DFT code (1 atoms): 12 s on 16 vCPUs (Intel Xeon).", "vibrations with the learned potential PET-OMat (128 atoms): 84 s on 16 vCPUs (AMD EPYC).", "search for sites, and vibrations, with the learned potential PET-OMat, 4 runs (84 to 128 atoms): 123 to 241 s each on 16 vCPUs (AMD EPYC).", "r²SCAN relaxation, 10 runs (84 to 128 atoms): 60 to 2,893 s each on 16 vCPUs (AMD EPYC, Intel Xeon).", "search for the boundary's structure with the learned potential PET-OMat, 3 runs (84 to 108 atoms): 39 to 58 s each on 16 vCPUs (AMD EPYC, Intel Xeon).", "r²SCAN relaxation, 4 runs (96 atoms): 114 to 383 s each on 60 vCPUs (AMD EPYC)."]}